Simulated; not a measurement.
{"material": "Mg in hcp Co at 800 K", "family": "solutes at the grain boundaries of liners, plugs and other chip metals", "design": {"metal": "hcp Co", "solute": "Mg", "kelvin": 800}, "subject": "A solute's segregation to high-angle grain boundaries of a metal", "method": "The DFT code: r²SCAN with PAW at 420 eV and Gaussian smearing of 0.2 eV, extrapolated to none, with spin where the host is Co, and a starting spin on solutes that may keep one. One solute lies in a crystal of 96 to 128 atoms, or at one of three high-angle boundaries in a periodic bicrystal of 80 to 112. The learned potential PET-OMat (or PET-MAD, for Ti, and for O and F in Co, Mo and W) picks up to four sites at each, and DFT relaxes them. The boundaries' widths, the harmonic vibrations and the thermal expansion come from such a potential. White and Coghlan's isotherm combines the sites. Each energy is corrected, from DFT's stress, for the strain that the cell would release if the grain could swell or the boundary widen. The boundary's stiffness is the potential's.", "check_against_measurements": {"summary": "No usable free energy of one solute was found measured in any of these metals, so the checks are on others. On fourteen pairs in Cu, Ni, Al, Pt and Nb, the change between two solutes was 0.28 eV off, against 0.46 for predicting no change, and on ten in Fe it was 0.55 against 0.35, mostly since P and S were 1.1 and 0.7 eV too strong, with nearly every large change in the right direction. The measured values were about 0.6 of ours, so the error grows with the strength. Four pairs in hcp metals were checked, which is too few for a verdict. Ca and Y in Mg (−0.37 and −0.25 eV) were near the −0.32 and −0.27 that we derived from single boundaries' profiles (Mouhib 2024, whose own value from the peak is about −0.16, and Robson 2016). Co and Cr in Zr were too strong by 1.2 and 0.5 eV, against tracer diffusion's −0.07 and 0 (Corvalán Moya 2007), and the cause is unchecked. In an as-grown Ru film, which needn't be at equilibrium, one impurity that segregates in our calculation wasn't enriched at the boundaries (Wang and co-workers). Nothing checks the deepest site or the added volume, and the clean boundaries' energies, which the reports print, failed a check against hot metals, by threefold in W and Mo.", "properties": {"free energy of segregation to the boundaries": {"bar": "unchecked", "least_change_taken_as_resolved": "0.7 eV"}}, "failed": {"a clean boundary's energy": "an error in a change of 0.60 in the logarithm, against a bar of 0.30 and 0.50 for predicting no change"}}, "limits": "Three ordered boundaries stand for a polycrystal's. The sites fill independently, so solutes neither attract nor repel one another, beyond their own images 5 to 10 Å away. Whether the solute would dissolve or precipitate isn't tested. A site is set aside if the boundary rebuilds around it and stays so without the solute. In the small cell one grain can slide about 1 Å towards a solute. Such sites are kept, and their number is rough. A solute with no preference comes out near −0.05 eV, since the sites that are counted can make several monolayers. The boundaries in Ti, hcp Co and Au include twins or other boundaries of low energy, since some that are more general rebuild in the potential. r²SCAN in the DFT code gives hcp Co a fault of −75 mJ/m², against a measured 27 (Korner 1983), and magnetises Pd, which is held nonmagnetic here. The causes are unchecked. A solute with spin starts from one state in each cell, and no lower one is sought. In test cells of non-magnetic metals, of which only Cu's had a grain boundary, other starts lowered none by more than 0.13 eV, except Co in Au (0.7 eV). At the twist boundaries of Ti and hcp Co, the k-mesh lacks some of the cell's symmetry along its long axis, which the DFT code may warn of. The effect wasn't measured.", "values": [{"property": "volume that one dissolved atom adds", "value": 5.274, "unit": "Å³"}, {"property": "free energy of segregation to the boundaries", "value": -0.422, "unit": "eV"}, {"property": "segregation energy at the deepest site that was calculated", "value": -0.525, "unit": "eV"}], "free_energy_of_segregation_eV_by_kelvin": {"400": -0.422, "500": -0.421, "600": -0.421, "700": -0.421, "800": -0.422, "900": -0.424}, "report": "Co is hcp here, with a = 2.471 Å, c = 4.017 Å and a bulk modulus of 233 GPa, and is ferromagnetic, with 1.88 µB an atom.\nIn the grain, Mg (in place of one Co, 12 neighbours at 2.53–2.54 Å and the next at 3.47) changes the volume by +5.27 Å³, or +50% of one Co atom's. The learned potential PET-OMat relaxed that cell, and r²SCAN relaxed it further.\nThe energy to move one Mg from the grain to each site, without vibrations, so that a negative one attracts it. The learned potential PET-OMat picked and first relaxed these sites, and r²SCAN in the DFT code relaxed them further wherever its forces asked for that. A site's number names a place in that clean boundary, and is the same for every solute in this metal. Its count can take in other sites that are nearly alike.\n  (11-22) twin, clean 0.46 J/m² at 0 K:\n    -0.42 eV, counted as 19.8 sites/nm² (in place of one Co, 0.4 Å from site 1, with like sites only 2.31 Å apart, 12 neighbours at 2.44–2.91 Å and the next at 3.26)\n    -0.39 eV, counted as 9.9 sites/nm² (in place of one Co, 0.1 Å from site 3, with like sites only 2.48 Å apart, 12 neighbours at 2.55–2.63 Å and the next at 3.37)\n    -0.06 eV, counted as 29.7 sites/nm² (in place of one Co, 0.1 Å from site 2, with like sites only 2.46 Å apart, 12 neighbours at 2.51–2.59 Å and the next at 3.41)\n    Sites set aside, since the metal stayed rebuilt in the potential once the solute was gone: 1.\n  (10-13) twin, clean 0.31 J/m² at 0 K:\n    -0.52 eV, counted as 5.3 sites/nm² (in place of one Co, 0.0 Å from site 4, with like sites only 2.47 Å apart, 12 neighbours at 2.54–2.62 Å and the next at 3.47)\n    -0.25 eV, counted as 16.0 sites/nm² (in place of one Co, 0.1 Å from site 7, with like sites only 2.45 Å apart, 12 neighbours at 2.49–2.62 Å and the next at 3.39)\n    -0.17 eV, counted as 10.7 sites/nm² (in place of one Co, 0.1 Å from site 1, with like sites only 2.33 Å apart, 11 neighbours at 2.42–2.58 Å and the next at 3.31)\n  Σ7(0001) twist, clean 0.39 J/m² at 0 K:\n    -0.38 eV, counted as 16.2 sites/nm² (in place of one Co, 0.4 Å from site 1, with like sites only 2.26 Å apart, 10 neighbours at 2.38–2.59 Å and the next at 3.14)\n    -0.07 eV, counted as 5.4 sites/nm² (in place of one Co, 0.0 Å from site 3, 12 neighbours at 2.48–2.58 Å and the next at 3.44)\n    -0.04 eV, counted as 48.6 sites/nm² (in place of one Co, 0.0 Å from site 4, with like sites only 2.50 Å apart, 12 neighbours at 2.51–2.59 Å and the next at 3.35)\nTo the three boundaries together, at 800 K and a quarter of a monolayer, the free energy of segregation is -0.42 eV. It would be -0.41 without the vibrations and thermal expansion, which are the learned potential's, on the structures that it relaxed.\nThe isotherm gives every solute a lone atom's energy, even on neighbouring sites. If only every second one could fill where like sites are marked as close, and no site but those listed, the free energy would be -0.37 eV.", "cells": [{"cell": "clean grain", "dft_version": "0.2.0", "k_mesh": [7, 7, 5], "energy_eV": -492626.2541884353, "stress_GPa": [[-0.0817, 0.0, -0.0], [0.0, -0.0817, -0.0], [-0.0, -0.0, -0.3744]], "total_site_moment_bohr_magnetons": 180.86, "start_made_by": "the ideal lattice", "start_angstrom": {"symbols": ["Co", "Co", "Co", "Co", "Co", "Co", "Co", "Co", "Co", "Co", "Co", "Co", "Co", "Co", "Co", "Co", "Co", "Co", "Co", "Co", "Co", "Co", "Co", "Co", "Co", "Co", "Co", "Co", "Co", "Co", "Co", "Co", "Co", "Co", "Co", "Co", "Co", "Co", "Co", "Co", "Co", "Co", "Co", "Co", "Co", "Co", "Co", "Co", "Co", "Co", "Co", "Co", "Co", "Co", "Co", "Co", "Co", "Co", "Co", "Co", "Co", "Co", "Co", "Co", "Co", "Co", "Co", "Co", "Co", "Co", "Co", "Co", "Co", "Co", "Co", "Co", "Co", "Co", "Co", "Co", "Co", "Co", "Co", "Co", "Co", "Co", "Co", "Co", "Co", "Co", "Co", "Co", "Co", "Co", "Co", "Co"], "cell": [[9.8848, 0.0, 0.0], [-4.9424, 8.560488, 0.0], [0.0, 0.0, 12.0507]], "positions": [[0.0, 0.0, 0.0], [0.0, 1.426748, 2.00845], [0.0, 0.0, 4.0169], [0.0, 1.426748, 6.02535], [0.0, 0.0, 8.0338], [0.0, 1.426748, 10.04225], [-1.2356, 2.140122, 0.0], [-1.2356, 3.56687, 2.00845], [-1.2356, 2.140122, 4.0169], [-1.2356, 3.56687, 6.02535], [-1.2356, 2.140122, 8.0338], [-1.2356, 3.56687, 10.04225], [-2.4712, 4.280244, 0.0], [-2.4712, 5.706992, 2.00845], [-2.4712, 4.280244, 4.0169], [-2.4712, 5.706992, 6.02535], [-2.4712, 4.280244, 8.0338], [-2.4712, 5.706992, 10.04225], [-3.7068, 6.420366, 0.0], [-3.7068, 7.847114, 2.00845], [-3.7068, 6.420366, 4.0169], [-3.7068, 7.847114, 6.02535], [-3.7068, 6.420366, 8.0338], [-3.7068, 7.847114, 10.04225], [2.4712, 0.0, 0.0], [2.4712, 1.426748, 2.00845], [2.4712, 0.0, 4.0169], [2.4712, 1.426748, 6.02535], [2.4712, 0.0, 8.0338], [2.4712, 1.426748, 10.04225], [1.2356, 2.140122, 0.0], [1.2356, 3.56687, 2.00845], [1.2356, 2.140122, 4.0169], [1.2356, 3.56687, 6.02535], [1.2356, 2.140122, 8.0338], [1.2356, 3.56687, 10.04225], [0.0, 4.280244, 0.0], [0.0, 5.706992, 2.00845], [0.0, 4.280244, 4.0169], [0.0, 5.706992, 6.02535], [0.0, 4.280244, 8.0338], [0.0, 5.706992, 10.04225], [-1.2356, 6.420366, 0.0], [-1.2356, 7.847114, 2.00845], [-1.2356, 6.420366, 4.0169], [-1.2356, 7.847114, 6.02535], [-1.2356, 6.420366, 8.0338], [-1.2356, 7.847114, 10.04225], [4.9424, 0.0, 0.0], [4.9424, 1.426748, 2.00845], [4.9424, 0.0, 4.0169], [4.9424, 1.426748, 6.02535], [4.9424, 0.0, 8.0338], [4.9424, 1.426748, 10.04225], [3.7068, 2.140122, 0.0], [3.7068, 3.56687, 2.00845], [3.7068, 2.140122, 4.0169], [3.7068, 3.56687, 6.02535], [3.7068, 2.140122, 8.0338], [3.7068, 3.56687, 10.04225], [2.4712, 4.280244, 0.0], [2.4712, 5.706992, 2.00845], [2.4712, 4.280244, 4.0169], [2.4712, 5.706992, 6.02535], [2.4712, 4.280244, 8.0338], [2.4712, 5.706992, 10.04225], [1.2356, 6.420366, 0.0], [1.2356, 7.847114, 2.00845], [1.2356, 6.420366, 4.0169], [1.2356, 7.847114, 6.02535], [1.2356, 6.420366, 8.0338], [1.2356, 7.847114, 10.04225], [7.4136, 0.0, 0.0], [7.4136, 1.426748, 2.00845], [7.4136, 0.0, 4.0169], [7.4136, 1.426748, 6.02535], [7.4136, 0.0, 8.0338], [7.4136, 1.426748, 10.04225], [6.178, 2.140122, 0.0], [6.178, 3.56687, 2.00845], [6.178, 2.140122, 4.0169], [6.178, 3.56687, 6.02535], [6.178, 2.140122, 8.0338], [6.178, 3.56687, 10.04225], [4.9424, 4.280244, 0.0], [4.9424, 5.706992, 2.00845], [4.9424, 4.280244, 4.0169], [4.9424, 5.706992, 6.02535], [4.9424, 4.280244, 8.0338], [4.9424, 5.706992, 10.04225], [3.7068, 6.420366, 0.0], [3.7068, 7.847114, 2.00845], [3.7068, 6.420366, 4.0169], [3.7068, 7.847114, 6.02535], [3.7068, 6.420366, 8.0338], [3.7068, 7.847114, 10.04225]]}, "relaxed_by_dft_angstrom": {"symbols": ["Co", "Co", "Co", "Co", "Co", "Co", "Co", "Co", "Co", "Co", "Co", "Co", "Co", "Co", "Co", "Co", "Co", "Co", "Co", "Co", "Co", "Co", "Co", "Co", "Co", "Co", "Co", "Co", "Co", "Co", "Co", "Co", "Co", "Co", "Co", "Co", "Co", "Co", "Co", "Co", "Co", "Co", "Co", "Co", "Co", "Co", "Co", "Co", "Co", "Co", "Co", "Co", "Co", "Co", "Co", "Co", "Co", "Co", "Co", "Co", "Co", "Co", "Co", "Co", "Co", "Co", "Co", "Co", "Co", "Co", "Co", "Co", "Co", "Co", "Co", "Co", "Co", "Co", "Co", "Co", "Co", "Co", "Co", "Co", "Co", "Co", "Co", "Co", "Co", "Co", "Co", "Co", "Co", "Co", "Co", "Co"], "cell": [[9.8848, 0.0, 0.0], [-4.9424, 8.560488, 0.0], [0.0, 0.0, 12.0507]], "positions": [[-0.0, 0.0, -0.0], [-0.0, 1.426748, 2.00845], [-0.0, 0.0, 4.0169], [-0.0, 1.426748, 6.02535], [-0.0, 0.0, 8.0338], [-0.0, 1.426748, 10.04225], [-1.2356, 2.140122, -0.0], [-1.2356, 3.56687, 2.00845], [-1.2356, 2.140122, 4.0169], [-1.2356, 3.56687, 6.02535], [-1.2356, 2.140122, 8.0338], [-1.2356, 3.56687, 10.04225], [-2.4712, 4.280244, -0.0], [-2.4712, 5.706992, 2.00845], [-2.4712, 4.280244, 4.0169], [-2.4712, 5.706992, 6.02535], [-2.4712, 4.280244, 8.0338], [-2.4712, 5.706992, 10.04225], [-3.7068, 6.420366, -0.0], [-3.7068, 7.847114, 2.00845], [-3.7068, 6.420366, 4.0169], [-3.7068, 7.847114, 6.02535], [-3.7068, 6.420366, 8.0338], [-3.7068, 7.847114, 10.04225], [2.4712, 0.0, -0.0], [2.4712, 1.426748, 2.00845], [2.4712, 0.0, 4.0169], [2.4712, 1.426748, 6.02535], [2.4712, 0.0, 8.0338], [2.4712, 1.426748, 10.04225], [1.2356, 2.140122, -0.0], [1.2356, 3.56687, 2.00845], [1.2356, 2.140122, 4.0169], [1.2356, 3.56687, 6.02535], [1.2356, 2.140122, 8.0338], [1.2356, 3.56687, 10.04225], [-0.0, 4.280244, -0.0], [-0.0, 5.706992, 2.00845], [-0.0, 4.280244, 4.0169], [-0.0, 5.706992, 6.02535], [-0.0, 4.280244, 8.0338], [-0.0, 5.706992, 10.04225], [-1.2356, 6.420366, -0.0], [-1.2356, 7.847114, 2.00845], [-1.2356, 6.420366, 4.0169], [-1.2356, 7.847114, 6.02535], [-1.2356, 6.420366, 8.0338], [-1.2356, 7.847114, 10.04225], [4.9424, 0.0, -0.0], [4.9424, 1.426748, 2.00845], [4.9424, 0.0, 4.0169], [4.9424, 1.426748, 6.02535], [4.9424, 0.0, 8.0338], [4.9424, 1.426748, 10.04225], [3.7068, 2.140122, -0.0], [3.7068, 3.56687, 2.00845], [3.7068, 2.140122, 4.0169], [3.7068, 3.56687, 6.02535], [3.7068, 2.140122, 8.0338], [3.7068, 3.56687, 10.04225], [2.4712, 4.280244, -0.0], [2.4712, 5.706992, 2.00845], [2.4712, 4.280244, 4.0169], [2.4712, 5.706992, 6.02535], [2.4712, 4.280244, 8.0338], [2.4712, 5.706992, 10.04225], [1.2356, 6.420366, -0.0], [1.2356, 7.847114, 2.00845], [1.2356, 6.420366, 4.0169], [1.2356, 7.847114, 6.02535], [1.2356, 6.420366, 8.0338], [1.2356, 7.847114, 10.04225], [7.4136, 0.0, -0.0], [7.4136, 1.426748, 2.00845], [7.4136, 0.0, 4.0169], [7.4136, 1.426748, 6.02535], [7.4136, 0.0, 8.0338], [7.4136, 1.426748, 10.04225], [6.178, 2.140122, -0.0], [6.178, 3.56687, 2.00845], [6.178, 2.140122, 4.0169], [6.178, 3.56687, 6.02535], [6.178, 2.140122, 8.0338], [6.178, 3.56687, 10.04225], [4.9424, 4.280244, -0.0], [4.9424, 5.706992, 2.00845], [4.9424, 4.280244, 4.0169], [4.9424, 5.706992, 6.02535], [4.9424, 4.280244, 8.0338], [4.9424, 5.706992, 10.04225], [3.7068, 6.420366, -0.0], [3.7068, 7.847114, 2.00845], [3.7068, 6.420366, 4.0169], [3.7068, 7.847114, 6.02535], [3.7068, 6.420366, 8.0338], [3.7068, 7.847114, 10.04225]]}}, {"cell": "grain with one Mg", "site": "in place of one Co, 12 neighbours at 2.53–2.54 Å and the next at 3.47", "energy_from_the_grain_eV": 0.0, "dft_version": "0.2.0", "k_mesh": [7, 7, 5], "energy_eV": -489420.01254679664, "stress_GPa": [[-1.2448, -0.0, -0.0], [-0.0, -1.2448, -0.0], [-0.0, -0.0, -1.6573]], "total_site_moment_bohr_magnetons": 178.43, "start_made_by": "relaxation in the learned potential PET-OMat", "start_angstrom": {"symbols": ["Mg", "Co", "Co", "Co", "Co", "Co", "Co", "Co", "Co", "Co", "Co", "Co", "Co", "Co", "Co", "Co", "Co", "Co", "Co", "Co", "Co", "Co", "Co", "Co", "Co", "Co", "Co", "Co", "Co", "Co", "Co", "Co", "Co", "Co", "Co", "Co", "Co", "Co", "Co", "Co", "Co", "Co", "Co", "Co", "Co", "Co", "Co", "Co", "Co", "Co", "Co", "Co", "Co", "Co", "Co", "Co", "Co", "Co", "Co", "Co", "Co", "Co", "Co", "Co", "Co", "Co", "Co", "Co", "Co", "Co", "Co", "Co", "Co", "Co", "Co", "Co", "Co", "Co", "Co", "Co", "Co", "Co", "Co", "Co", "Co", "Co", "Co", "Co", "Co", "Co", "Co", "Co", "Co", "Co", "Co", "Co"], "cell": [[9.8848, 0.0, 0.0], [-4.9424, 8.560488, 0.0], [0.0, 0.0, 12.0507]], "positions": [[0.000944, 0.003896, 0.004883], [0.000944, 1.463487, 2.083735], [0.000944, 0.003896, 4.032431], [0.000944, 1.433128, 6.030233], [0.000944, 0.003896, 8.028036], [0.000944, 1.463487, 9.976731], [-1.257256, 2.202177, 0.004883], [-1.234842, 3.577145, 2.021753], [-1.241119, 2.147995, 4.032613], [-1.234345, 3.573919, 6.030233], [-1.241119, 2.147995, 8.027853], [-1.234842, 3.577145, 10.038713], [-2.466223, 4.286469, 0.004883], [-2.464825, 5.707538, 2.021753], [-2.471595, 4.283367, 4.026215], [-2.46737, 5.709581, 6.030233], [-2.471595, 4.283367, 8.034251], [-2.464825, 5.707538, 10.038713], [-3.666789, 6.375611, 0.004883], [-3.677413, 7.834589, 2.083735], [-3.705644, 6.416677, 4.032613], [-3.703705, 7.849769, 6.030233], [-3.705644, 6.416677, 8.027853], [-3.677413, 7.834589, 9.976731], [2.533811, -0.005611, 0.004883], [2.460989, 1.424204, 1.997967], [2.478819, 0.007505, 4.032613], [2.474969, 1.432276, 6.030233], [2.478819, 0.007505, 8.027853], [2.460989, 1.424204, 10.062499], [1.259144, 2.202177, 0.004883], [1.23673, 3.577145, 2.021753], [1.243007, 2.147995, 4.032613], [1.236233, 3.573919, 6.030233], [1.243007, 2.147995, 8.027853], [1.23673, 3.577145, 10.038713], [0.000944, 4.293017, 0.004883], [0.000944, 5.710888, 2.018545], [0.000944, 4.28473, 4.025172], [0.000944, 5.710888, 6.030233], [0.000944, 4.28473, 8.035294], [0.000944, 5.710888, 10.041921], [-1.226968, 6.419824, 0.004883], [-1.229039, 7.847982, 2.021753], [-1.234145, 6.423967, 4.025172], [-1.232081, 7.849165, 6.030233], [-1.234145, 6.423967, 8.035294], [-1.229039, 7.847982, 10.038713], [4.943344, -0.000761, 0.004883], [4.943344, 1.429144, 2.014624], [4.943344, 0.005443, 4.026215], [4.943344, 1.432728, 6.030233], [4.943344, 0.005443, 8.034251], [4.943344, 1.429144, 10.045842], [3.712445, 2.146733, 0.004883], [3.706444, 3.571517, 2.014624], [3.707248, 2.143732, 4.016159], [3.709549, 3.569725, 6.030233], [3.707248, 2.143732, 8.044308], [3.706444, 3.571517, 10.045842], [2.468111, 4.286469, 0.004883], [2.466713, 5.707538, 2.021753], [2.473483, 4.283367, 4.026215], [2.469258, 5.709581, 6.030233], [2.473483, 4.283367, 8.034251], [2.466713, 5.707538, 10.038713], [1.228856, 6.419824, 0.004883], [1.230927, 7.847982, 2.021753], [1.236033, 6.423967, 4.025172], [1.233969, 7.849165, 6.030233], [1.236033, 6.423967, 8.035294], [1.230927, 7.847982, 10.038713], [7.352877, -0.005611, 0.004883], [7.425699, 1.424204, 1.997967], [7.407869, 0.007505, 4.032613], [7.411719, 1.432276, 6.030233], [7.407869, 0.007505, 8.027853], [7.425699, 1.424204, 10.062499], [6.174243, 2.146733, 0.004883], [6.180244, 3.571517, 2.014624], [6.17944, 2.143732, 4.016159], [6.177139, 3.569725, 6.030233], [6.17944, 2.143732, 8.044308], [6.180244, 3.571517, 10.045842], [4.943344, 4.278712, 0.004883], [4.943344, 5.723769, 1.997967], [4.943344, 4.284713, 4.016159], [4.943344, 5.707626, 6.030233], [4.943344, 4.284713, 8.044308], [4.943344, 5.723769, 10.062499], [3.668677, 6.375611, 0.004883], [3.679301, 7.834589, 2.083735], [3.707532, 6.416677, 4.032613], [3.705593, 7.849769, 6.030233], [3.707532, 6.416677, 8.027853], [3.679301, 7.834589, 9.976731]]}, "relaxed_by_dft_angstrom": {"symbols": ["Mg", "Co", "Co", "Co", "Co", "Co", "Co", "Co", "Co", "Co", "Co", "Co", "Co", "Co", "Co", "Co", "Co", "Co", "Co", "Co", "Co", "Co", "Co", "Co", "Co", "Co", "Co", "Co", "Co", "Co", "Co", "Co", "Co", "Co", "Co", "Co", "Co", "Co", "Co", "Co", "Co", "Co", "Co", "Co", "Co", "Co", "Co", "Co", "Co", "Co", "Co", "Co", "Co", "Co", "Co", "Co", "Co", "Co", "Co", "Co", "Co", "Co", "Co", "Co", "Co", "Co", "Co", "Co", "Co", "Co", "Co", "Co", "Co", "Co", "Co", "Co", "Co", "Co", "Co", "Co", "Co", "Co", "Co", "Co", "Co", "Co", "Co", "Co", "Co", "Co", "Co", "Co", "Co", "Co", "Co", "Co"], "cell": [[9.8848, 0.0, 0.0], [-4.9424, 8.560488, 0.0], [0.0, 0.0, 12.0507]], "positions": [[0.000944, 0.003896, 0.004883], [0.000944, 1.457652, 2.085584], [0.000944, 0.003896, 4.056812], [0.000944, 1.440115, 6.030233], [0.000944, 0.003896, 8.003654], [0.000944, 1.457652, 9.974882], [-1.251031, 2.2042, 0.004883], [-1.235925, 3.581809, 2.019663], [-1.242256, 2.146802, 4.023176], [-1.234406, 3.574193, 6.030233], [-1.242256, 2.146802, 8.03729], [-1.235925, 3.581809, 10.040803], [-2.471269, 4.283555, 0.004883], [-2.461327, 5.704268, 2.019663], [-2.470916, 4.283759, 4.027105], [-2.467163, 5.709392, 6.030233], [-2.470916, 4.283759, 8.033361], [-2.461327, 5.704268, 10.040803], [-3.661924, 6.37999, 0.004883], [-3.682466, 7.837506, 2.085584], [-3.707246, 6.416289, 4.023176], [-3.697654, 7.846275, 6.030233], [-3.707246, 6.416289, 8.03729], [-3.682466, 7.837506, 9.974882], [2.532451, -0.012014, 0.004883], [2.46138, 1.42443, 1.995804], [2.478354, 0.009087, 4.023176], [2.474334, 1.431909, 6.030233], [2.478354, 0.009087, 8.03729], [2.46138, 1.42443, 10.064662], [1.252919, 2.2042, 0.004883], [1.237813, 3.581809, 2.019663], [1.244144, 2.146802, 4.023176], [1.236294, 3.574193, 6.030233], [1.244144, 2.146802, 8.03729], [1.237813, 3.581809, 10.040803], [0.000944, 4.305244, 0.004883], [0.000944, 5.710888, 2.027824], [0.000944, 4.283637, 4.030353], [0.000944, 5.710888, 6.030233], [0.000944, 4.283637, 8.030113], [0.000944, 5.710888, 10.032642], [-1.21638, 6.413711, 0.004883], [-1.224458, 7.846588, 2.019663], [-1.235092, 6.424514, 4.030353], [-1.231813, 7.84908, 6.030233], [-1.235092, 6.424514, 8.030113], [-1.224458, 7.846588, 10.040803], [4.943344, 0.005066, 0.004883], [4.943344, 1.43103, 2.014648], [4.943344, 0.004658, 4.027105], [4.943344, 1.432106, 6.030233], [4.943344, 0.004658, 8.033361], [4.943344, 1.43103, 10.045818], [3.718646, 2.150313, 0.004883], [3.708078, 3.570574, 2.014648], [3.708067, 2.144205, 4.017138], [3.709009, 3.570036, 6.030233], [3.708067, 2.144205, 8.043328], [3.708078, 3.570574, 10.045818], [2.473157, 4.283555, 0.004883], [2.463215, 5.704268, 2.019663], [2.472804, 4.283759, 4.027105], [2.469051, 5.709392, 6.030233], [2.472804, 4.283759, 8.033361], [2.463215, 5.704268, 10.040803], [1.218268, 6.413711, 0.004883], [1.226346, 7.846588, 2.019663], [1.23698, 6.424514, 4.030353], [1.233701, 7.84908, 6.030233], [1.23698, 6.424514, 8.030113], [1.226346, 7.846588, 10.040803], [7.354237, -0.012014, 0.004883], [7.425308, 1.42443, 1.995804], [7.408334, 0.009087, 4.023176], [7.412354, 1.431909, 6.030233], [7.408334, 0.009087, 8.03729], [7.425308, 1.42443, 10.064662], [6.168042, 2.150313, 0.004883], [6.17861, 3.570574, 2.014648], [6.178621, 2.144205, 4.017138], [6.177679, 3.570036, 6.030233], [6.178621, 2.144205, 8.043328], [6.17861, 3.570574, 10.045818], [4.943344, 4.271551, 0.004883], [4.943344, 5.723317, 1.995804], [4.943344, 4.283768, 4.017138], [4.943344, 5.708359, 6.030233], [4.943344, 4.283768, 8.043328], [4.943344, 5.723317, 10.064662], [3.663812, 6.37999, 0.004883], [3.684354, 7.837506, 2.085584], [3.709134, 6.416289, 4.023176], [3.699542, 7.846275, 6.030233], [3.709134, 6.416289, 8.03729], [3.684354, 7.837506, 9.974882]]}}, {"cell": "clean (11-22) twin boundary", "dft_version": "0.2.0", "k_mesh": [5, 5, 2], "energy_eV": -410519.5424346271, "stress_GPa": [[1.3604, -0.0, -0.0], [-0.0, 0.4799, -0.1752], [-0.0, -0.1752, 0.0908]], "total_site_moment_bohr_magnetons": 152.52, "start_made_by": "relaxation in the learned potential PET-OMat", "start_angstrom": {"symbols": ["Co", "Co", "Co", "Co", "Co", "Co", "Co", "Co", "Co", "Co", "Co", "Co", "Co", "Co", "Co", "Co", "Co", "Co", "Co", "Co", "Co", "Co", "Co", "Co", "Co", "Co", "Co", "Co", "Co", "Co", "Co", "Co", "Co", "Co", "Co", "Co", "Co", "Co", "Co", "Co", "Co", "Co", "Co", "Co", "Co", "Co", "Co", "Co", "Co", "Co", "Co", "Co", "Co", "Co", "Co", "Co", "Co", "Co", "Co", "Co", "Co", "Co", "Co", "Co", "Co", "Co", "Co", "Co", "Co", "Co", "Co", "Co", "Co", "Co", "Co", "Co", "Co", "Co", "Co", "Co"], "cell": [[4.280244, 4.716176, -0.0], [-4.280244, 4.716176, -0.0], [0.0, 0.786029, 21.322806]], "positions": [[0.723944, 2.575243, 16.57412], [1.429356, 4.933331, 16.57412], [-1.423323, 6.639956, 17.659697], [-0.703622, 8.998044, 17.659697], [-3.556902, 5.983425, 18.693677], [1.429957, 3.625337, 18.693677], [2.86173, 5.321001, 19.757704], [-0.70843, 7.679089, 19.757704], [0.722395, 4.665199, 20.803039], [-2.849339, 7.023287, 20.803039], [2.862517, 3.218918, 0.538792], [-0.709217, 5.577006, 0.538792], [0.721608, 2.563116, 1.584127], [-2.848552, 4.921204, 1.584127], [-1.41678, 6.616868, 2.648154], [3.570079, 4.25878, 2.648154], [0.716799, 1.244161, 3.682134], [1.4365, 3.602249, 3.682134], [-1.416178, 5.308874, 4.767712], [-0.710766, 7.666962, 4.767712], [3.580911, 5.60091, 15.579038], [-1.427612, 7.958998, 15.579038], [0.703545, 3.863299, 14.423604], [-2.830489, 6.221387, 14.423604], [-1.425213, 7.945922, 13.262714], [-0.701731, 5.587834, 13.262714], [0.724181, 2.568097, 12.275909], [1.429119, 4.926185, 12.275909], [-1.421159, 6.626844, 11.177672], [-0.705785, 8.984932, 11.177672], [0.718963, 1.257273, 10.164159], [1.434337, 3.615361, 10.164159], [-1.415941, 5.31602, 9.065922], [-0.711003, 7.674108, 9.065922], [0.714909, 4.65437, 8.079118], [1.438391, 2.296283, 8.079118], [2.843667, 4.020818, 6.918227], [-0.690367, 6.378906, 6.918227], [1.440789, 2.283207, 5.762793], [-3.567734, 4.641295, 5.762793], [0.723944, 7.291419, 16.57412], [-2.850888, 4.933331, 16.57412], [2.856921, 6.639956, 17.659697], [-0.703622, 4.281868, 17.659697], [0.723342, 5.983425, 18.693677], [1.429957, 8.341513, 18.693677], [-1.418514, 5.321001, 19.757704], [-0.70843, 2.962913, 19.757704], [0.722395, 9.381375, 20.803039], [1.430905, 7.023287, 20.803039], [-1.417727, 3.218918, 0.538792], [-0.709217, 0.86083, 0.538792], [0.721608, 7.279292, 1.584127], [1.431692, 4.921204, 1.584127], [-1.41678, 1.900692, 2.648154], [-0.710165, 4.25878, 2.648154], [0.716799, 5.960337, 3.682134], [-2.843743, 3.602249, 3.682134], [2.864065, 5.308874, 4.767712], [-0.710766, 2.950786, 4.767712], [-0.699333, 5.60091, 15.579038], [-1.427612, 3.242822, 15.579038], [0.703545, 8.579475, 14.423604], [1.449755, 6.221387, 14.423604], [-1.425213, 3.229747, 13.262714], [3.578513, 5.587834, 13.262714], [0.724181, 7.284273, 12.275909], [-2.851125, 4.926185, 12.275909], [2.859085, 6.626844, 11.177672], [-0.705785, 4.268756, 11.177672], [0.718963, 5.973449, 10.164159], [-2.845907, 3.615361, 10.164159], [2.864303, 5.31602, 9.065922], [-0.711003, 2.957932, 9.065922], [-3.565335, 4.65437, 8.079118], [1.438391, 7.012458, 8.079118], [-1.436577, 4.020818, 6.918227], [-0.690367, 1.66273, 6.918227], [1.440789, 6.999383, 5.762793], [0.71251, 4.641295, 5.762793]]}, "relaxed_by_dft_angstrom": {"symbols": ["Co", "Co", "Co", "Co", "Co", "Co", "Co", "Co", "Co", "Co", "Co", "Co", "Co", "Co", "Co", "Co", "Co", "Co", "Co", "Co", "Co", "Co", "Co", "Co", "Co", "Co", "Co", "Co", "Co", "Co", "Co", "Co", "Co", "Co", "Co", "Co", "Co", "Co", "Co", "Co", "Co", "Co", "Co", "Co", "Co", "Co", "Co", "Co", "Co", "Co", "Co", "Co", "Co", "Co", "Co", "Co", "Co", "Co", "Co", "Co", "Co", "Co", "Co", "Co", "Co", "Co", "Co", "Co", "Co", "Co", "Co", "Co", "Co", "Co", "Co", "Co", "Co", "Co", "Co", "Co"], "cell": [[4.280244, 4.716176, 0.0], [-4.280244, 4.716176, 0.0], [0.0, 0.786029, 21.322806]], "positions": [[0.732962, 2.529974, 16.562484], [1.420337, 4.888062, 16.562484], [-1.426936, 6.599823, 17.658093], [-0.700009, 8.957911, 17.658093], [-3.56011, 5.962594, 18.68955], [1.433165, 3.604506, 18.68955], [2.861705, 5.31477, 19.758347], [-0.708406, 7.672858, 19.758347], [0.724321, 4.660887, 20.80102], [-2.851266, 7.018975, 20.80102], [2.864443, 3.22323, 0.540811], [-0.711144, 5.581318, 0.540811], [0.721583, 2.569347, 1.583484], [-2.848528, 4.927435, 1.583484], [-1.419988, 6.637699, 2.652281], [3.573287, 4.279611, 2.652281], [0.713186, 1.284294, 3.683738], [1.440113, 3.642382, 3.683738], [-1.40716, 5.354143, 4.779347], [-0.719785, 7.712231, 4.779347], [3.563577, 5.572901, 15.574572], [-1.410278, 7.930989, 15.574572], [0.697778, 3.814383, 14.421093], [-2.824722, 6.172471, 14.421093], [-1.410593, 7.943969, 13.262418], [-0.716351, 5.585881, 13.262418], [0.733114, 2.537089, 12.284213], [1.420186, 4.895177, 12.284213], [-1.429402, 6.611504, 11.176826], [-0.697543, 8.969592, 11.176826], [0.71072, 1.272613, 10.165005], [1.442579, 3.630701, 10.165005], [-1.407008, 5.347028, 9.057618], [-0.719936, 7.705116, 9.057618], [0.729529, 4.656324, 8.079413], [1.423771, 2.298236, 8.079413], [2.8379, 4.069734, 6.920738], [-0.6846, 6.427822, 6.920738], [1.423455, 2.311216, 5.76726], [-3.5504, 4.669304, 5.76726], [0.732962, 7.24615, 16.562484], [-2.859907, 4.888062, 16.562484], [2.853308, 6.599823, 17.658093], [-0.700009, 4.241735, 17.658093], [0.720134, 5.962594, 18.68955], [1.433165, 8.320682, 18.68955], [-1.418539, 5.31477, 19.758347], [-0.708406, 2.956682, 19.758347], [0.724321, 9.377063, 20.80102], [1.428978, 7.018975, 20.80102], [-1.415801, 3.22323, 0.540811], [-0.711144, 0.865142, 0.540811], [0.721583, 7.285523, 1.583484], [1.431716, 4.927435, 1.583484], [-1.419988, 1.921523, 2.652281], [-0.706957, 4.279611, 2.652281], [0.713186, 6.00047, 3.683738], [-2.840131, 3.642382, 3.683738], [2.873084, 5.354143, 4.779347], [-0.719785, 2.996055, 4.779347], [-0.716667, 5.572901, 15.574572], [-1.410278, 3.214813, 15.574572], [0.697778, 8.530559, 14.421093], [1.455522, 6.172471, 14.421093], [-1.410593, 3.227793, 13.262418], [3.563893, 5.585881, 13.262418], [0.733114, 7.253265, 12.284213], [-2.860058, 4.895177, 12.284213], [2.850842, 6.611504, 11.176826], [-0.697543, 4.253416, 11.176826], [0.71072, 5.988789, 10.165005], [-2.837665, 3.630701, 10.165005], [2.873236, 5.347028, 9.057618], [-0.719936, 2.98894, 9.057618], [-3.550715, 4.656324, 8.079413], [1.423771, 7.014412, 8.079413], [-1.442344, 4.069734, 6.920738], [-0.6846, 1.711646, 6.920738], [1.423455, 7.027392, 5.76726], [0.729844, 4.669304, 5.76726]]}}, {"cell": "(11-22) twin boundary with one Mg", "site": "in place of one Co, 0.4 Å from site 1, with like sites only 2.31 Å apart, 12 neighbours at 2.44–2.91 Å and the next at 3.26", "energy_from_the_grain_eV": -0.42, "dft_version": "0.2.0", "k_mesh": [5, 5, 2], "energy_eV": -407313.67577000044, "stress_GPa": [[-0.1966, 0.1854, -0.0529], [0.1854, -1.0808, 0.0226], [-0.0529, 0.0226, -2.5484]], "total_site_moment_bohr_magnetons": 150.7, "start_made_by": "relaxation in the learned potential PET-OMat", "start_angstrom": {"symbols": ["Co", "Co", "Co", "Co", "Co", "Co", "Co", "Co", "Co", "Co", "Co", "Co", "Co", "Co", "Co", "Co", "Co", "Co", "Co", "Co", "Co", "Co", "Co", "Co", "Co", "Co", "Co", "Co", "Co", "Co", "Co", "Co", "Co", "Co", "Co", "Co", "Co", "Co", "Co", "Co", "Co", "Co", "Co", "Co", "Co", "Co", "Co", "Co", "Co", "Co", "Co", "Co", "Co", "Co", "Co", "Co", "Co", "Co", "Co", "Co", "Co", "Co", "Co", "Co", "Co", "Co", "Co", "Co", "Co", "Co", "Co", "Co", "Co", "Co", "Co", "Mg", "Co", "Co", "Co", "Co"], "cell": [[4.280244, 4.716176, 0.0], [-4.280244, 4.716176, 0.0], [0.0, 0.786029, 21.322806]], "positions": [[0.730318, 2.546845, 16.577059], [1.419485, 4.905627, 16.576008], [-1.429581, 6.622405, 17.666459], [-0.698395, 8.981553, 17.665204], [-3.561212, 5.986058, 18.695262], [1.435321, 3.62886, 18.693785], [2.861498, 5.34025, 19.759992], [-0.704776, 7.699349, 19.757796], [0.7247, 4.687455, 20.797861], [-2.84677, 7.049197, 20.797139], [2.868112, 3.252245, 0.533469], [-0.704938, 5.611711, 0.532263], [0.726317, 2.602078, 1.578414], [-2.842637, 4.966666, 1.567488], [-1.415704, 6.674918, 2.638395], [3.580971, 4.315162, 2.638141], [0.725846, 1.321704, 3.679508], [1.452108, 3.68551, 3.675907], [-1.400392, 5.386022, 4.74975], [-0.708821, 7.745913, 4.768768], [3.56484, 5.597013, 15.590443], [-1.417182, 7.954407, 15.592103], [0.693588, 3.799393, 14.442897], [-2.829613, 6.160091, 14.444918], [-1.41057, 7.886192, 13.287831], [-0.724559, 5.532719, 13.287881], [0.726513, 2.48801, 12.313503], [1.417934, 4.847902, 12.319795], [-1.424407, 6.557079, 11.204444], [-0.695513, 8.925093, 11.223317], [0.722844, 1.225457, 10.202393], [1.444267, 3.578241, 10.207625], [-1.376555, 5.284948, 9.066134], [-0.758772, 7.678618, 9.117043], [0.716413, 4.502626, 8.092053], [1.463728, 2.245331, 8.109645], [2.866198, 4.082038, 6.938734], [-0.763888, 6.403223, 6.868474], [1.426806, 2.372254, 5.763463], [-3.518439, 4.692832, 5.772166], [0.730657, 7.263651, 16.576816], [-2.860752, 4.905363, 16.575603], [2.850576, 6.622259, 17.666092], [-0.698872, 4.264877, 17.664533], [0.718635, 5.985392, 18.694893], [1.435267, 8.344891, 18.693748], [-1.418681, 5.340389, 19.759728], [-0.705052, 2.983037, 19.757715], [0.725297, 9.406274, 20.796951], [1.433537, 7.047299, 20.794659], [-1.413991, 3.252034, 0.534531], [-0.705259, 0.898186, 0.533987], [0.726631, 7.317106, 1.56679], [1.442039, 4.957205, 1.565006], [-1.411858, 1.949898, 2.645652], [-0.698898, 4.310586, 2.629397], [0.71595, 6.023021, 3.641746], [-2.833674, 3.68831, 3.645117], [2.903253, 5.37821, 4.775464], [-0.692869, 3.047634, 4.754794], [-0.715503, 5.597746, 15.59117], [-1.417436, 3.237886, 15.589877], [0.693466, 8.517346, 14.440163], [1.449954, 6.159051, 14.443105], [-1.409759, 3.170145, 13.285394], [3.553478, 5.538434, 13.286778], [0.73043, 7.206113, 12.314444], [-2.861192, 4.848679, 12.315379], [2.841315, 6.564732, 11.188521], [-0.706288, 4.199604, 11.208447], [0.703824, 5.901341, 10.226333], [-2.844624, 3.612016, 10.217584], [2.896766, 5.249599, 9.115891], [-0.679543, 2.923143, 9.107539], [-3.549787, 4.701705, 8.089772], [1.386866, 6.945051, 8.021524], [-1.417302, 4.08645, 6.879928], [-0.612254, 1.743216, 6.879362], [1.443994, 7.071343, 5.614935], [0.759629, 4.750091, 5.782134]]}, "relaxed_by_dft_angstrom": {"symbols": ["Co", "Co", "Co", "Co", "Co", "Co", "Co", "Co", "Co", "Co", "Co", "Co", "Co", "Co", "Co", "Co", "Co", "Co", "Co", "Co", "Co", "Co", "Co", "Co", "Co", "Co", "Co", "Co", "Co", "Co", "Co", "Co", "Co", "Co", "Co", "Co", "Co", "Co", "Co", "Co", "Co", "Co", "Co", "Co", "Co", "Co", "Co", "Co", "Co", "Co", "Co", "Co", "Co", "Co", "Co", "Co", "Co", "Co", "Co", "Co", "Co", "Co", "Co", "Co", "Co", "Co", "Co", "Co", "Co", "Co", "Co", "Co", "Co", "Co", "Co", "Mg", "Co", "Co", "Co", "Co"], "cell": [[4.280244, 4.716176, 0.0], [-4.280244, 4.716176, 0.0], [0.0, 0.786029, 21.322806]], "positions": [[0.749572, 2.6681, 16.601194], [1.396011, 5.018236, 16.597642], [-1.418634, 6.741672, 17.668461], [-0.717534, 9.09863, 17.67246], [-3.564926, 6.109362, 18.708282], [1.43128, 3.740689, 18.699927], [2.856069, 5.46036, 19.768849], [-0.712832, 7.808227, 19.759473], [0.713502, 4.801114, 20.797873], [-2.851832, 7.16301, 20.796865], [2.858959, 3.372038, 0.53224], [-0.709215, 5.721594, 0.524644], [0.714228, 2.727357, 1.586832], [-2.8483, 5.09073, 1.564301], [-1.418632, 6.802624, 2.621166], [3.567475, 4.438682, 2.628079], [0.728161, 1.434675, 3.684297], [1.441777, 3.79827, 3.662303], [-1.393677, 5.479511, 4.69615], [-0.733009, 7.829812, 4.74719], [3.543992, 5.772836, 15.567654], [-1.39366, 8.141669, 15.569751], [0.71893, 3.726415, 14.434169], [-2.862177, 6.099633, 14.438507], [-1.372717, 7.6213, 13.311703], [-0.745352, 5.288446, 13.29178], [0.749174, 2.303688, 12.300432], [1.419956, 4.666536, 12.308032], [-1.395938, 6.356086, 11.204375], [-0.696699, 8.719433, 11.218494], [0.755842, 0.992521, 10.221371], [1.435473, 3.366813, 10.20541], [-1.34509, 5.046184, 9.10073], [-0.758382, 7.466309, 9.105207], [0.756757, 4.235352, 8.044792], [1.443344, 1.999565, 8.109984], [2.948302, 4.02764, 6.924959], [-0.907335, 6.324777, 6.84654], [1.370626, 2.576847, 5.792673], [-3.435778, 4.867884, 5.800499], [0.743014, 7.378807, 16.600303], [-2.884267, 5.018882, 16.59677], [2.862193, 6.739551, 17.670449], [-0.71699, 4.382985, 17.674053], [0.714641, 6.107242, 18.706843], [1.429241, 8.456734, 18.69842], [-1.424537, 5.461807, 19.767272], [-0.714096, 3.091155, 19.757937], [0.717176, 9.524339, 20.799555], [1.427436, 7.157282, 20.792668], [-1.425382, 3.366448, 0.531999], [-0.708363, 1.011907, 0.526608], [0.718334, 7.444441, 1.570409], [1.437596, 5.072098, 1.555383], [-1.420002, 2.064506, 2.648328], [-0.708247, 4.424345, 2.605828], [0.723535, 6.128488, 3.640119], [-2.86026, 3.796869, 3.626162], [2.904925, 5.462564, 4.802284], [-0.707903, 3.135188, 4.710249], [-0.738683, 5.770156, 15.567316], [-1.396723, 3.417641, 15.581455], [0.736285, 8.448137, 14.437763], [1.41873, 6.085387, 14.4388], [-1.367377, 2.895797, 13.321663], [3.537873, 5.277277, 13.295065], [0.750066, 7.024682, 12.31617], [-2.85373, 4.664737, 12.313818], [2.864717, 6.35019, 11.220428], [-0.710913, 4.000192, 11.2255], [0.731627, 5.67377, 10.227973], [-2.849159, 3.382396, 10.197782], [2.905893, 5.04635, 9.145233], [-0.689467, 2.689121, 9.147669], [-3.527448, 4.460846, 8.103553], [1.382354, 6.680692, 7.977235], [-1.350558, 3.975141, 6.892693], [-0.629078, 1.699784, 6.880505], [1.421823, 7.264999, 5.607169], [0.761065, 4.894746, 5.770306]]}}, {"cell": "(11-22) twin boundary with one Mg", "site": "in place of one Co, 0.1 Å from site 3, with like sites only 2.48 Å apart, 12 neighbours at 2.55–2.63 Å and the next at 3.37", "energy_from_the_grain_eV": -0.394, "dft_version": "0.2.0", "k_mesh": [5, 5, 2], "energy_eV": -407313.68801828276, "stress_GPa": [[-0.298, -0.269, -0.0126], [-0.269, -0.8165, -0.0174], [-0.0126, -0.0174, -1.5844]], "total_site_moment_bohr_magnetons": 149.88, "start_made_by": "relaxation in the learned potential PET-OMat", "start_angstrom": {"symbols": ["Co", "Co", "Co", "Co", "Co", "Co", "Co", "Co", "Co", "Co", "Co", "Co", "Co", "Co", "Co", "Co", "Co", "Co", "Co", "Co", "Co", "Co", "Co", "Co", "Co", "Co", "Co", "Co", "Co", "Co", "Co", "Co", "Co", "Co", "Co", "Co", "Co", "Co", "Co", "Co", "Co", "Co", "Co", "Co", "Co", "Co", "Co", "Co", "Co", "Co", "Co", "Co", "Co", "Co", "Co", "Co", "Co", "Co", "Co", "Co", "Co", "Co", "Co", "Mg", "Co", "Co", "Co", "Co", "Co", "Co", "Co", "Co", "Co", "Co", "Co", "Co", "Co", "Co", "Co", "Co"], "cell": [[4.280244, 4.716176, 0.0], [-4.280244, 4.716176, 0.0], [0.0, 0.786029, 21.322806]], "positions": [[0.753302, 2.534192, 16.593744], [1.42436, 4.858388, 16.639701], [-1.42259, 6.602765, 17.682843], [-0.698566, 8.959326, 17.690811], [-3.560984, 5.965477, 18.713518], [1.436372, 3.603567, 18.721906], [2.861123, 5.320774, 19.778581], [-0.707017, 7.675224, 19.780786], [0.722387, 4.660562, 20.820823], [-2.850821, 7.017627, 20.822951], [2.862764, 3.22434, 0.554953], [-0.710409, 5.582278, 0.55636], [0.719745, 2.570077, 1.595751], [-2.847794, 4.928094, 1.594832], [-1.421764, 6.638155, 2.660748], [3.573513, 4.280479, 2.65989], [0.711179, 1.283848, 3.688581], [1.441024, 3.642956, 3.688006], [-1.408248, 5.354652, 4.781268], [-0.719399, 7.713703, 4.780384], [3.651554, 5.562275, 15.615069], [-1.393106, 7.953685, 15.580875], [0.643389, 3.691099, 14.426423], [-2.789949, 6.167479, 14.425159], [-1.393425, 7.974684, 13.26701], [-0.747183, 5.577383, 13.240955], [0.753679, 2.548325, 12.263141], [1.425325, 4.871375, 12.216782], [-1.425146, 6.622533, 11.162641], [-0.694802, 8.978197, 11.154299], [0.709658, 1.283007, 10.151919], [1.445842, 3.636521, 10.142097], [-1.406653, 5.359019, 9.046364], [-0.718833, 7.715285, 9.045378], [0.728021, 4.663201, 8.069895], [1.42319, 2.304104, 8.066842], [2.83586, 4.074388, 6.916949], [-0.683928, 6.431942, 6.914585], [1.424224, 2.310298, 5.763091], [-3.551353, 4.667745, 5.765626], [0.715724, 7.276487, 16.628465], [-2.843744, 4.887222, 16.597459], [2.852816, 6.594894, 17.659675], [-0.69285, 4.237012, 17.694297], [0.721251, 5.967, 18.720137], [1.43861, 8.322196, 18.721645], [-1.41868, 5.3193, 19.779991], [-0.709473, 2.954707, 19.776372], [0.722723, 9.37871, 20.819835], [1.429485, 7.019871, 20.82299], [-1.417003, 3.223695, 0.554704], [-0.710613, 0.866138, 0.555822], [0.719544, 7.286773, 1.595735], [1.432404, 4.927948, 1.595264], [-1.421858, 1.922104, 2.66061], [-0.706735, 4.280218, 2.660052], [0.711121, 6.000177, 3.6881], [-2.839447, 3.643039, 3.687893], [2.872488, 5.354436, 4.781332], [-0.71936, 2.997628, 4.780483], [-0.750925, 5.554718, 15.605032], [-1.393107, 3.241348, 15.610415], [0.735286, 8.582686, 14.425422], [1.48247, 6.103536, 14.426624], [-1.394296, 3.265131, 13.23741], [3.65228, 5.584775, 13.231913], [0.716335, 7.290364, 12.228657], [-2.843098, 4.901292, 12.258292], [2.849917, 6.614859, 11.187312], [-0.689853, 4.256325, 11.150661], [0.712382, 6.000472, 10.144764], [-2.831799, 3.63937, 10.142038], [2.872507, 5.360788, 9.048347], [-0.721132, 2.994181, 9.049549], [-3.552126, 4.666747, 8.071204], [1.422266, 7.022733, 8.066012], [-1.444002, 4.073834, 6.917077], [-0.684158, 1.715768, 6.915177], [1.424641, 7.026218, 5.762], [0.728516, 4.668552, 5.764709]]}, "relaxed_by_dft_angstrom": {"symbols": ["Co", "Co", "Co", "Co", "Co", "Co", "Co", "Co", "Co", "Co", "Co", "Co", "Co", "Co", "Co", "Co", "Co", "Co", "Co", "Co", "Co", "Co", "Co", "Co", "Co", "Co", "Co", "Co", "Co", "Co", "Co", "Co", "Co", "Co", "Co", "Co", "Co", "Co", "Co", "Co", "Co", "Co", "Co", "Co", "Co", "Co", "Co", "Co", "Co", "Co", "Co", "Co", "Co", "Co", "Co", "Co", "Co", "Co", "Co", "Co", "Co", "Co", "Co", "Mg", "Co", "Co", "Co", "Co", "Co", "Co", "Co", "Co", "Co", "Co", "Co", "Co", "Co", "Co", "Co", "Co"], "cell": [[4.280244, 4.716176, 0.0], [-4.280244, 4.716176, 0.0], [0.0, 0.786029, 21.322806]], "positions": [[0.751058, 2.531867, 16.607978], [1.432934, 4.851395, 16.658865], [-1.419998, 6.596371, 17.690604], [-0.695733, 8.947126, 17.708663], [-3.56386, 5.960398, 18.715899], [1.440257, 3.593036, 18.735769], [2.859594, 5.319531, 19.787147], [-0.708591, 7.66729, 19.790551], [0.720507, 4.659892, 20.826], [-2.852178, 7.012811, 20.829364], [2.858462, 3.224984, 0.559392], [-0.710863, 5.583877, 0.563457], [0.715826, 2.572674, 1.597637], [-2.848481, 4.929845, 1.596929], [-1.42704, 6.64034, 2.661587], [3.573841, 4.281303, 2.659963], [0.706471, 1.292288, 3.688332], [1.439796, 3.651333, 3.688271], [-1.411944, 5.363081, 4.780201], [-0.721985, 7.722304, 4.780312], [3.666561, 5.545047, 15.611664], [-1.38575, 7.954129, 15.586789], [0.656802, 3.656864, 14.430263], [-2.754436, 6.151093, 14.428643], [-1.392012, 7.999122, 13.262971], [-0.725577, 5.57012, 13.229786], [0.752156, 2.557619, 12.251242], [1.430927, 4.877999, 12.196687], [-1.425027, 6.62346, 11.153], [-0.693204, 8.972264, 11.136209], [0.705045, 1.284484, 10.151236], [1.448801, 3.633534, 10.126981], [-1.40716, 5.359216, 9.034643], [-0.725501, 7.711818, 9.032098], [0.726199, 4.658207, 8.064707], [1.419923, 2.291923, 8.061718], [2.831049, 4.083134, 6.91074], [-0.685314, 6.441511, 6.906506], [1.421067, 2.320251, 5.756239], [-3.554254, 4.67705, 5.763455], [0.707203, 7.283493, 16.649602], [-2.846164, 4.892487, 16.6147], [2.85034, 6.592326, 17.666939], [-0.698142, 4.22408, 17.707622], [0.717893, 5.955782, 18.729606], [1.439705, 8.308845, 18.727299], [-1.420218, 5.317242, 19.789246], [-0.707535, 2.948828, 19.786669], [0.718177, 9.377941, 20.824221], [1.428466, 7.016629, 20.829116], [-1.420268, 3.22487, 0.558059], [-0.711735, 0.865503, 0.562288], [0.716002, 7.291421, 1.597164], [1.431262, 4.930215, 1.596216], [-1.427817, 1.924476, 2.660843], [-0.706767, 4.280451, 2.659973], [0.706386, 6.008819, 3.687574], [-2.841073, 3.652048, 3.689314], [2.870137, 5.362469, 4.779499], [-0.722584, 3.006074, 4.780592], [-0.726837, 5.526588, 15.613719], [-1.406113, 3.235001, 15.60765], [0.775165, 8.588346, 14.427092], [1.477624, 6.114743, 14.427303], [-1.405315, 3.274272, 13.245614], [3.670013, 5.581601, 13.237602], [0.704801, 7.310401, 12.210825], [-2.845268, 4.915861, 12.242809], [2.845007, 6.617654, 11.181961], [-0.69473, 4.247731, 11.137572], [0.70711, 5.996584, 10.1351], [-2.830921, 3.633203, 10.135876], [2.869629, 5.364041, 9.038952], [-0.720235, 2.992725, 9.036016], [-3.558832, 4.661902, 8.072013], [1.419141, 7.017677, 8.062019], [-1.44869, 4.083268, 6.912463], [-0.687452, 1.723839, 6.908855], [1.42263, 7.03396, 5.755335], [0.724691, 4.678293, 5.757199]]}}, {"cell": "(11-22) twin boundary with one Mg", "site": "in place of one Co, 0.1 Å from site 2, with like sites only 2.46 Å apart, 12 neighbours at 2.51–2.59 Å and the next at 3.41", "energy_from_the_grain_eV": -0.063, "dft_version": "0.2.0", "k_mesh": [5, 5, 2], "energy_eV": -407313.3558129966, "stress_GPa": [[0.066, -0.0169, -0.0377], [-0.0169, -0.9891, -0.2422], [-0.0377, -0.2422, -1.625]], "total_site_moment_bohr_magnetons": 149.94, "start_made_by": "relaxation in the learned potential PET-OMat", "start_angstrom": {"symbols": ["Co", "Co", "Co", "Co", "Co", "Co", "Co", "Co", "Co", "Co", "Co", "Co", "Co", "Co", "Co", "Co", "Co", "Co", "Co", "Co", "Co", "Co", "Co", "Co", "Co", "Co", "Co", "Co", "Co", "Co", "Co", "Co", "Co", "Co", "Co", "Co", "Co", "Co", "Co", "Co", "Co", "Co", "Co", "Co", "Co", "Co", "Co", "Co", "Co", "Co", "Co", "Co", "Co", "Co", "Co", "Co", "Co", "Co", "Co", "Co", "Co", "Co", "Co", "Co", "Co", "Co", "Co", "Co", "Co", "Co", "Co", "Co", "Mg", "Co", "Co", "Co", "Co", "Co", "Co", "Co"], "cell": [[4.280244, 4.716176, 0.0], [-4.280244, 4.716176, 0.0], [0.0, 0.786029, 21.322806]], "positions": [[0.738188, 2.516913, 16.577894], [1.426609, 4.876816, 16.577555], [-1.42043, 6.580416, 17.672219], [-0.692575, 8.940178, 17.672518], [-3.553801, 5.944197, 18.69865], [1.441288, 3.586568, 18.69736], [2.868306, 5.294285, 19.764895], [-0.699932, 7.652961, 19.763392], [0.731307, 4.638913, 20.802903], [-2.842151, 6.997948, 20.802294], [2.872344, 3.200243, 0.538804], [-0.701823, 5.558575, 0.537422], [0.729809, 2.545785, 1.578443], [-2.839405, 4.903282, 1.577431], [-1.412202, 6.611517, 2.641141], [3.583351, 4.254546, 2.641697], [0.722026, 1.256681, 3.67251], [1.45183, 3.613278, 3.67475], [-1.396697, 5.331001, 4.761632], [-0.710244, 7.684783, 4.75706], [3.566481, 5.554099, 15.59704], [-1.403533, 7.912844, 15.600335], [0.705557, 3.829853, 14.443873], [-2.820883, 6.179905, 14.445981], [-1.413147, 7.978914, 13.297606], [-0.704403, 5.627447, 13.282803], [0.732671, 2.576823, 12.326444], [1.427753, 4.936317, 12.287705], [-1.433979, 6.655207, 11.205593], [-0.686172, 8.975382, 11.251898], [0.746029, 1.325886, 10.216374], [1.403079, 3.634714, 10.216537], [-1.425376, 5.397708, 9.075883], [-0.719138, 7.687925, 9.073275], [0.662801, 4.701195, 8.05497], [1.40215, 2.387559, 8.091793], [2.867915, 4.041342, 6.85351], [-0.705483, 6.429568, 6.91031], [1.43344, 2.273588, 5.754919], [-3.544802, 4.628989, 5.736137], [0.737903, 7.231685, 16.576999], [-2.852301, 4.874477, 16.577729], [2.859554, 6.581169, 17.673844], [-0.692672, 4.224335, 17.670511], [0.726123, 5.944064, 18.698917], [1.441208, 8.302521, 18.697448], [-1.412062, 5.294102, 19.764109], [-0.699707, 2.937167, 19.763407], [0.731498, 9.355096, 20.802859], [1.438003, 6.997703, 20.802154], [-1.408757, 3.199878, 0.538733], [-0.701245, 0.842965, 0.537693], [0.728948, 7.259755, 1.578368], [1.442717, 4.902996, 1.576721], [-1.411187, 1.895891, 2.640936], [-0.696304, 4.257071, 2.637737], [0.721392, 5.967724, 3.671162], [-2.828178, 3.612023, 3.669692], [2.88148, 5.332145, 4.75974], [-0.711968, 2.97877, 4.754451], [-0.715177, 5.554504, 15.590128], [-1.402166, 3.192808, 15.598549], [0.70059, 8.540572, 14.44539], [1.461711, 6.181487, 14.44013], [-1.408085, 3.278605, 13.294306], [3.569376, 5.624962, 13.290865], [0.738679, 7.290498, 12.315144], [-2.857749, 4.929157, 12.311185], [2.853231, 6.69051, 11.247639], [-0.707638, 4.300396, 11.200086], [0.666742, 6.044408, 10.197648], [-2.858822, 3.67385, 10.173041], [2.86973, 5.391898, 9.047495], [-0.734411, 3.096242, 9.059165], [-3.477152, 4.731721, 8.029566], [1.354005, 7.14539, 8.035454], [-1.437188, 4.074987, 6.902932], [-0.646652, 1.7566, 6.846004], [1.431785, 6.983063, 5.752592], [0.741026, 4.634932, 5.760929]]}, "relaxed_by_dft_angstrom": {"symbols": ["Co", "Co", "Co", "Co", "Co", "Co", "Co", "Co", "Co", "Co", "Co", "Co", "Co", "Co", "Co", "Co", "Co", "Co", "Co", "Co", "Co", "Co", "Co", "Co", "Co", "Co", "Co", "Co", "Co", "Co", "Co", "Co", "Co", "Co", "Co", "Co", "Co", "Co", "Co", "Co", "Co", "Co", "Co", "Co", "Co", "Co", "Co", "Co", "Co", "Co", "Co", "Co", "Co", "Co", "Co", "Co", "Co", "Co", "Co", "Co", "Co", "Co", "Co", "Co", "Co", "Co", "Co", "Co", "Co", "Co", "Co", "Co", "Mg", "Co", "Co", "Co", "Co", "Co", "Co", "Co"], "cell": [[4.280244, 4.716176, 0.0], [-4.280244, 4.716176, 0.0], [0.0, 0.786029, 21.322806]], "positions": [[0.739554, 2.502367, 16.579965], [1.429702, 4.862679, 16.579345], [-1.421229, 6.569003, 17.672456], [-0.68904, 8.928843, 17.673226], [-3.55479, 5.940428, 18.700997], [1.444783, 3.582012, 18.69953], [2.867253, 5.28884, 19.763817], [-0.697364, 7.646977, 19.763077], [0.729911, 4.635155, 20.799279], [-2.840263, 6.994796, 20.800195], [2.870481, 3.201054, 0.534579], [-0.70024, 5.559642, 0.534044], [0.727112, 2.548646, 1.57233], [-2.840278, 4.906832, 1.571558], [-1.415155, 6.613293, 2.632637], [3.585604, 4.254106, 2.634615], [0.723425, 1.263324, 3.668614], [1.45149, 3.616947, 3.664639], [-1.399734, 5.336528, 4.757265], [-0.711564, 7.686353, 4.750211], [3.568534, 5.53425, 15.601923], [-1.399273, 7.890879, 15.608472], [0.706318, 3.817292, 14.458129], [-2.815557, 6.167702, 14.46007], [-1.411811, 8.001828, 13.301606], [-0.702339, 5.635612, 13.289989], [0.74268, 2.593292, 12.341257], [1.423736, 4.943912, 12.295317], [-1.430553, 6.647167, 11.233302], [-0.691663, 8.98218, 11.248369], [0.755853, 1.342241, 10.22251], [1.405995, 3.637342, 10.22982], [-1.417532, 5.410928, 9.074818], [-0.742451, 7.694763, 9.08338], [0.671728, 4.720303, 8.048654], [1.379065, 2.401716, 8.099421], [2.883919, 4.04912, 6.856362], [-0.714196, 6.427937, 6.908858], [1.427039, 2.273628, 5.757582], [-3.539567, 4.616647, 5.726682], [0.739192, 7.216949, 16.579598], [-2.850551, 4.860075, 16.582115], [2.859297, 6.570435, 17.673242], [-0.688562, 4.213132, 17.671581], [0.725009, 5.93946, 18.70078], [1.444795, 8.297386, 18.699346], [-1.413183, 5.288674, 19.764279], [-0.697186, 2.931754, 19.76318], [0.730351, 9.351805, 20.799437], [1.440068, 6.993835, 20.797825], [-1.411127, 3.201572, 0.535682], [-0.700129, 0.843578, 0.533337], [0.727544, 7.261635, 1.56832], [1.443079, 4.903827, 1.568593], [-1.414182, 1.892562, 2.634721], [-0.696742, 4.256161, 2.630518], [0.71949, 5.967357, 3.655359], [-2.833305, 3.612434, 3.657556], [2.882295, 5.336129, 4.750379], [-0.718561, 2.980121, 4.739717], [-0.711609, 5.532458, 15.598272], [-1.402145, 3.173445, 15.604619], [0.70495, 8.530278, 14.45504], [1.466358, 6.168249, 14.446092], [-1.406915, 3.295677, 13.299503], [3.574432, 5.63598, 13.296], [0.729478, 7.307813, 12.318377], [-2.853133, 4.934573, 12.319149], [2.858905, 6.692127, 11.262045], [-0.709643, 4.305859, 11.202762], [0.658246, 6.065219, 10.191752], [-2.858104, 3.671743, 10.182543], [2.868774, 5.401872, 9.063176], [-0.738607, 3.105076, 9.054636], [-3.479516, 4.741082, 8.034441], [1.355945, 7.17138, 8.020134], [-1.423025, 4.090423, 6.890944], [-0.659527, 1.769433, 6.840263], [1.419867, 6.96723, 5.735351], [0.741132, 4.626918, 5.745444]]}}, {"cell": "clean (10-13) twin boundary", "dft_version": "0.2.0", "k_mesh": [5, 4, 2], "energy_eV": -492624.10364061885, "stress_GPa": [[1.2645, -0.041, 0.0491], [-0.041, -0.2056, 0.6245], [0.0491, 0.6245, -1.3736]], "total_site_moment_bohr_magnetons": 182.85, "start_made_by": "relaxation in the learned potential PET-OMat", "start_angstrom": {"symbols": ["Co", "Co", "Co", "Co", "Co", "Co", "Co", "Co", "Co", "Co", "Co", "Co", "Co", "Co", "Co", "Co", "Co", "Co", "Co", "Co", "Co", "Co", "Co", "Co", "Co", "Co", "Co", "Co", "Co", "Co", "Co", "Co", "Co", "Co", "Co", "Co", "Co", "Co", "Co", "Co", "Co", "Co", "Co", "Co", "Co", "Co", "Co", "Co", "Co", "Co", "Co", "Co", "Co", "Co", "Co", "Co", "Co", "Co", "Co", "Co", "Co", "Co", "Co", "Co", "Co", "Co", "Co", "Co", "Co", "Co", "Co", "Co", "Co", "Co", "Co", "Co", "Co", "Co", "Co", "Co", "Co", "Co", "Co", "Co", "Co", "Co", "Co", "Co", "Co", "Co", "Co", "Co", "Co", "Co", "Co", "Co"], "cell": [[7.4136, -0.0, -0.0], [-1.2356, 7.573413, -0.0], [-1.215007, 3.408036, 18.323157]], "positions": [[-0.071308, 6.622977, 14.481164], [2.400143, 10.134631, 14.23582], [1.165683, 8.470798, 15.61734], [-0.070311, 4.372035, 15.399248], [2.402095, 10.296046, 16.721732], [1.16606, 6.199172, 16.549107], [-0.068477, 4.54036, 17.865821], [-0.068237, 8.03134, 17.679883], [2.383431, 2.960263, 0.669732], [2.383671, 6.451243, 0.483794], [1.149134, 4.792431, 1.800508], [-0.086902, 0.695556, 1.627882], [2.385504, 6.619567, 2.950367], [1.149511, 2.520805, 2.732275], [-0.084949, 0.856972, 4.113794], [2.386501, 4.368625, 3.86845], [3.635179, 8.303129, 13.210129], [1.162331, 4.779273, 13.293184], [-0.075213, 2.949952, 12.064503], [-0.074289, 6.498415, 12.054003], [1.15883, 4.775444, 10.830948], [1.159183, 8.288173, 10.879035], [2.392717, 6.615387, 9.615849], [1.15929, 2.550564, 9.904503], [1.155904, 8.441039, 8.445111], [-0.077523, 4.376215, 8.733765], [1.156011, 2.70343, 7.470579], [1.156364, 6.216159, 7.518666], [2.389483, 4.493188, 6.295611], [2.390407, 8.041651, 6.285111], [1.152863, 6.21233, 5.05643], [1.151215, 2.688474, 5.139485], [2.399892, 6.622977, 14.481164], [4.871343, 10.134631, 14.23582], [3.636883, 8.470798, 15.61734], [2.400889, 4.372035, 15.399248], [4.873295, 10.296046, 16.721732], [3.63726, 6.199172, 16.549107], [2.402723, 4.54036, 17.865821], [2.402963, 8.03134, 17.679883], [4.854631, 2.960263, 0.669732], [4.854871, 6.451243, 0.483794], [3.620334, 4.792431, 1.800508], [2.384298, 0.695556, 1.627882], [4.856704, 6.619567, 2.950367], [3.620711, 2.520805, 2.732275], [2.386251, 0.856972, 4.113794], [4.857701, 4.368625, 3.86845], [-1.307221, 8.303129, 13.210129], [3.633531, 4.779273, 13.293184], [2.395987, 2.949952, 12.064503], [2.396911, 6.498415, 12.054003], [3.63003, 4.775444, 10.830948], [3.630383, 8.288173, 10.879035], [4.863917, 6.615387, 9.615849], [3.63049, 2.550564, 9.904503], [3.627104, 8.441039, 8.445111], [2.393677, 4.376215, 8.733765], [3.627211, 2.70343, 7.470579], [3.627564, 6.216159, 7.518666], [4.860683, 4.493188, 6.295611], [4.861607, 8.041651, 6.285111], [3.624063, 6.21233, 5.05643], [3.622415, 2.688474, 5.139485], [4.871092, 6.622977, 14.481164], [-0.071057, 10.134631, 14.23582], [-1.305517, 8.470798, 15.61734], [4.872089, 4.372035, 15.399248], [-0.069105, 10.296046, 16.721732], [-1.30514, 6.199172, 16.549107], [4.873923, 4.54036, 17.865821], [4.874163, 8.03134, 17.679883], [-0.087769, 2.960263, 0.669732], [-0.087529, 6.451243, 0.483794], [6.091534, 4.792431, 1.800508], [4.855498, 0.695556, 1.627882], [-0.085696, 6.619567, 2.950367], [6.091911, 2.520805, 2.732275], [4.857451, 0.856972, 4.113794], [-0.084699, 4.368625, 3.86845], [1.163979, 8.303129, 13.210129], [6.104731, 4.779273, 13.293184], [4.867187, 2.949952, 12.064503], [4.868111, 6.498415, 12.054003], [6.10123, 4.775444, 10.830948], [-1.312017, 8.288173, 10.879035], [-0.078483, 6.615387, 9.615849], [6.10169, 2.550564, 9.904503], [-1.315296, 8.441039, 8.445111], [4.864877, 4.376215, 8.733765], [6.098411, 2.70343, 7.470579], [6.098764, 6.216159, 7.518666], [-0.081717, 4.493188, 6.295611], [-0.080793, 8.041651, 6.285111], [6.095263, 6.21233, 5.05643], [6.093615, 2.688474, 5.139485]]}, "relaxed_by_dft_angstrom": {"symbols": ["Co", "Co", "Co", "Co", "Co", "Co", "Co", "Co", "Co", "Co", "Co", "Co", "Co", "Co", "Co", "Co", "Co", "Co", "Co", "Co", "Co", "Co", "Co", "Co", "Co", "Co", "Co", "Co", "Co", "Co", "Co", "Co", "Co", "Co", "Co", "Co", "Co", "Co", "Co", "Co", "Co", "Co", "Co", "Co", "Co", "Co", "Co", "Co", "Co", "Co", "Co", "Co", "Co", "Co", "Co", "Co", "Co", "Co", "Co", "Co", "Co", "Co", "Co", "Co", "Co", "Co", "Co", "Co", "Co", "Co", "Co", "Co", "Co", "Co", "Co", "Co", "Co", "Co", "Co", "Co", "Co", "Co", "Co", "Co", "Co", "Co", "Co", "Co", "Co", "Co", "Co", "Co", "Co", "Co", "Co", "Co"], "cell": [[7.4136, 0.0, 0.0], [-1.2356, 7.573413, 0.0], [-1.215007, 3.408036, 18.323157]], "positions": [[-0.06932, 6.64885, 14.47396], [2.400984, 10.188951, 14.239893], [1.166637, 8.493924, 15.610114], [-0.069882, 4.396785, 15.414468], [2.402877, 10.306472, 16.720107], [1.166482, 6.215333, 16.553379], [-0.067511, 4.54457, 17.866509], [-0.068581, 8.035026, 17.674411], [2.383775, 2.956576, 0.675203], [2.382705, 6.447033, 0.483105], [1.148712, 4.776269, 1.796236], [-0.087683, 0.68513, 1.629508], [2.385076, 6.594818, 2.935146], [1.148557, 2.497679, 2.739501], [-0.08579, 0.802652, 4.109722], [2.384514, 4.342753, 3.875654], [3.637808, 8.35349, 13.205769], [1.164238, 4.825351, 13.292336], [-0.073833, 2.960245, 12.063854], [-0.073758, 6.544958, 12.053278], [1.159217, 4.806254, 10.841246], [1.15712, 8.32475, 10.874947], [2.392562, 6.612077, 9.636264], [1.158405, 2.586865, 9.895426], [1.156789, 8.404738, 8.454189], [-0.077368, 4.379525, 8.713351], [1.158074, 2.666853, 7.474667], [1.155977, 6.185349, 7.508368], [2.388952, 4.446644, 6.296336], [2.389027, 8.031358, 6.285761], [1.150956, 6.166251, 5.057279], [1.148586, 2.638112, 5.143846], [2.40188, 6.64885, 14.47396], [4.872184, 10.188951, 14.239893], [3.637837, 8.493924, 15.610114], [2.401318, 4.396785, 15.414468], [4.874077, 10.306472, 16.720107], [3.637682, 6.215333, 16.553379], [2.403689, 4.54457, 17.866509], [2.402619, 8.035026, 17.674411], [4.854975, 2.956576, 0.675203], [4.853905, 6.447033, 0.483105], [3.619912, 4.776269, 1.796236], [2.383517, 0.68513, 1.629508], [4.856276, 6.594818, 2.935146], [3.619757, 2.497679, 2.739501], [2.38541, 0.802652, 4.109722], [4.855714, 4.342753, 3.875654], [-1.304592, 8.35349, 13.205769], [3.635438, 4.825351, 13.292336], [2.397367, 2.960245, 12.063854], [2.397442, 6.544958, 12.053278], [3.630417, 4.806254, 10.841246], [3.62832, 8.32475, 10.874947], [4.863762, 6.612077, 9.636264], [3.629605, 2.586865, 9.895426], [3.627989, 8.404738, 8.454189], [2.393832, 4.379525, 8.713351], [3.629274, 2.666853, 7.474667], [3.627177, 6.185349, 7.508368], [4.860152, 4.446644, 6.296336], [4.860227, 8.031358, 6.285761], [3.622156, 6.166251, 5.057279], [3.619786, 2.638112, 5.143846], [4.87308, 6.64885, 14.47396], [-0.070216, 10.188951, 14.239893], [-1.304563, 8.493924, 15.610114], [4.872518, 4.396785, 15.414468], [-0.068323, 10.306472, 16.720107], [-1.304718, 6.215333, 16.553379], [4.874889, 4.54457, 17.866509], [4.873819, 8.035026, 17.674411], [-0.087425, 2.956576, 0.675203], [-0.088495, 6.447033, 0.483105], [6.091112, 4.776269, 1.796236], [4.854717, 0.68513, 1.629508], [-0.086124, 6.594818, 2.935146], [6.090957, 2.497679, 2.739501], [4.85661, 0.802652, 4.109722], [-0.086686, 4.342753, 3.875654], [1.166608, 8.35349, 13.205769], [6.106638, 4.825351, 13.292336], [4.868567, 2.960245, 12.063854], [4.868642, 6.544958, 12.053278], [6.101617, 4.806254, 10.841246], [-1.31408, 8.32475, 10.874947], [-0.078638, 6.612077, 9.636264], [6.100805, 2.586865, 9.895426], [-1.314411, 8.404738, 8.454189], [4.865032, 4.379525, 8.713351], [6.100474, 2.666853, 7.474667], [6.098377, 6.185349, 7.508368], [-0.082248, 4.446644, 6.296336], [-0.082173, 8.031358, 6.285761], [6.093356, 6.166251, 5.057279], [6.090986, 2.638112, 5.143846]]}}, {"cell": "(10-13) twin boundary with one Mg", "site": "in place of one Co, 0.0 Å from site 4, with like sites only 2.47 Å apart, 12 neighbours at 2.54–2.62 Å and the next at 3.47", "energy_from_the_grain_eV": -0.525, "dft_version": "0.2.0", "k_mesh": [5, 4, 2], "energy_eV": -489418.37578721036, "stress_GPa": [[-0.227, -0.0304, 0.0207], [-0.0304, -0.9563, 0.711], [0.0207, 0.711, -3.097]], "total_site_moment_bohr_magnetons": 180.24, "start_made_by": "relaxation in the learned potential PET-OMat", "start_angstrom": {"symbols": ["Co", "Co", "Co", "Co", "Co", "Co", "Co", "Co", "Co", "Co", "Co", "Co", "Co", "Co", "Co", "Co", "Co", "Co", "Co", "Co", "Co", "Co", "Co", "Co", "Co", "Co", "Co", "Co", "Co", "Mg", "Co", "Co", "Co", "Co", "Co", "Co", "Co", "Co", "Co", "Co", "Co", "Co", "Co", "Co", "Co", "Co", "Co", "Co", "Co", "Co", "Co", "Co", "Co", "Co", "Co", "Co", "Co", "Co", "Co", "Co", "Co", "Co", "Co", "Co", "Co", "Co", "Co", "Co", "Co", "Co", "Co", "Co", "Co", "Co", "Co", "Co", "Co", "Co", "Co", "Co", "Co", "Co", "Co", "Co", "Co", "Co", "Co", "Co", "Co", "Co", "Co", "Co", "Co", "Co", "Co", "Co"], "cell": [[7.4136, 0.0, 0.0], [-1.2356, 7.573413, 0.0], [-1.215007, 3.408036, 18.323157]], "positions": [[-0.066102, 6.655046, 14.483123], [2.40395, 10.195286, 14.249839], [1.168876, 8.499887, 15.618391], [-0.06725, 4.402252, 15.419741], [2.403974, 10.31236, 16.723106], [1.168694, 6.220594, 16.55542], [-0.067123, 4.549506, 17.862385], [-0.067298, 8.039893, 17.673711], [2.38249, 2.962256, 0.669561], [2.382979, 6.451035, 0.480421], [1.147528, 4.78265, 1.789076], [-0.085536, 0.689681, 1.622163], [2.3849, 6.600214, 2.935342], [1.143577, 2.505468, 2.731409], [-0.084598, 0.793117, 4.100368], [2.373959, 4.350884, 3.86126], [3.642914, 8.357903, 13.227125], [1.166562, 4.83132, 13.303844], [-0.072075, 2.965253, 12.07997], [-0.072956, 6.548774, 12.069972], [1.159726, 4.813875, 10.857207], [1.152677, 8.330679, 10.904538], [2.39276, 6.621581, 9.645273], [1.153009, 2.594545, 9.912146], [1.140285, 8.432659, 8.538125], [-0.076831, 4.369532, 8.721221], [1.174457, 2.65369, 7.475533], [1.12203, 6.155676, 7.549661], [2.383009, 4.480873, 6.301524], [2.38918, 8.080017, 6.291662], [1.115914, 6.134748, 5.025141], [1.161441, 2.621745, 5.151077], [2.405364, 6.653392, 14.483435], [4.875347, 10.194207, 14.248693], [3.639406, 8.499832, 15.618668], [2.403432, 4.401875, 15.419216], [4.875924, 10.311585, 16.720215], [3.640461, 6.220259, 16.555356], [2.404801, 4.551689, 17.861092], [2.404061, 8.039114, 17.674592], [4.857207, 2.962579, 0.668698], [4.85665, 6.449637, 0.47618], [3.619002, 4.785492, 1.788568], [2.383012, 0.687282, 1.612613], [4.860891, 6.598095, 2.917116], [3.62095, 2.505708, 2.720285], [2.367554, 0.823762, 4.037355], [4.865567, 4.351402, 3.862203], [-1.299411, 8.359588, 13.214265], [3.637733, 4.831662, 13.30404], [2.397399, 2.968055, 12.079205], [2.398117, 6.549987, 12.065999], [3.630794, 4.818738, 10.857881], [3.626403, 8.331779, 10.906863], [4.867626, 6.617033, 9.66169], [3.63, 2.597556, 9.924598], [3.645281, 8.433841, 8.537213], [2.385528, 4.3883, 8.737625], [3.626656, 2.742037, 7.529027], [3.659155, 6.154091, 7.550534], [4.869395, 4.438373, 6.300596], [4.929832, 8.011558, 6.289761], [3.65306, 6.132976, 5.024347], [3.612561, 2.719885, 5.094912], [4.87745, 6.654971, 14.483731], [-0.067374, 10.194509, 14.24884], [-1.302213, 8.500176, 15.61431], [4.874772, 4.402183, 15.419762], [-0.066524, 10.311887, 16.722099], [-1.301823, 6.220867, 16.554825], [4.878103, 4.54949, 17.862704], [4.87632, 8.038711, 17.672293], [-0.086128, 2.960794, 0.668012], [-0.088712, 6.450306, 0.476213], [6.092978, 4.776875, 1.787202], [4.85582, 0.687931, 1.611107], [-0.09103, 6.590395, 2.920049], [6.096587, 2.499015, 2.728622], [4.871639, 0.823822, 4.037724], [-0.088474, 4.331344, 3.876057], [1.172412, 8.358618, 13.225899], [6.109361, 4.830664, 13.305092], [4.870315, 2.967856, 12.079917], [4.871653, 6.549207, 12.070211], [6.103844, 4.808553, 10.859129], [-1.314072, 8.328567, 10.88747], [-0.082756, 6.607911, 9.659973], [6.10625, 2.588057, 9.914583], [-1.311216, 8.395195, 8.468719], [4.877071, 4.387911, 8.735127], [6.092404, 2.647658, 7.478832], [6.100979, 6.165664, 7.526522], [-0.085384, 4.427902, 6.299271], [-0.152494, 8.017802, 6.287908], [6.094682, 6.14723, 5.04803], [6.075427, 2.614532, 5.147856]]}, "relaxed_by_dft_angstrom": {"symbols": ["Co", "Co", "Co", "Co", "Co", "Co", "Co", "Co", "Co", "Co", "Co", "Co", "Co", "Co", "Co", "Co", "Co", "Co", "Co", "Co", "Co", "Co", "Co", "Co", "Co", "Co", "Co", "Co", "Co", "Mg", "Co", "Co", "Co", "Co", "Co", "Co", "Co", "Co", "Co", "Co", "Co", "Co", "Co", "Co", "Co", "Co", "Co", "Co", "Co", "Co", "Co", "Co", "Co", "Co", "Co", "Co", "Co", "Co", "Co", "Co", "Co", "Co", "Co", "Co", "Co", "Co", "Co", "Co", "Co", "Co", "Co", "Co", "Co", "Co", "Co", "Co", "Co", "Co", "Co", "Co", "Co", "Co", "Co", "Co", "Co", "Co", "Co", "Co", "Co", "Co", "Co", "Co", "Co", "Co", "Co", "Co"], "cell": [[7.4136, 0.0, 0.0], [-1.2356, 7.573413, 0.0], [-1.215007, 3.408036, 18.323157]], "positions": [[-0.065424, 6.649934, 14.481907], [2.404409, 10.188525, 14.259127], [1.168928, 8.502451, 15.609924], [-0.067256, 4.398439, 15.425346], [2.404436, 10.313814, 16.716358], [1.168819, 6.214014, 16.562927], [-0.066052, 4.552565, 17.854947], [-0.067805, 8.034581, 17.678506], [2.382024, 2.969808, 0.658474], [2.38289, 6.445771, 0.482493], [1.149507, 4.788103, 1.778815], [-0.086699, 0.685509, 1.629416], [2.386179, 6.608886, 2.921614], [1.145912, 2.50099, 2.735629], [-0.084516, 0.813226, 4.069804], [2.377228, 4.342216, 3.865119], [3.641918, 8.346781, 13.236249], [1.166307, 4.817816, 13.294875], [-0.071004, 2.950893, 12.075615], [-0.073678, 6.538038, 12.074104], [1.161834, 4.803171, 10.864844], [1.150925, 8.317632, 10.904225], [2.39366, 6.630194, 9.653697], [1.154536, 2.586023, 9.902531], [1.14558, 8.44591, 8.545442], [-0.079348, 4.371088, 8.722576], [1.17067, 2.673151, 7.47597], [1.10733, 6.161988, 7.54472], [2.374208, 4.520166, 6.300297], [2.390701, 8.036006, 6.291442], [1.103818, 6.140312, 5.026407], [1.155415, 2.642613, 5.144072], [2.405405, 6.646262, 14.481323], [4.877065, 10.188142, 14.254089], [3.639407, 8.502584, 15.609785], [2.403381, 4.396765, 15.426307], [4.876555, 10.314003, 16.713026], [3.639514, 6.213154, 16.563152], [2.404841, 4.556498, 17.852725], [2.404508, 8.030641, 17.682817], [4.857709, 2.968429, 0.657823], [4.856786, 6.446443, 0.479415], [3.618959, 4.789328, 1.782741], [2.382535, 0.677696, 1.62574], [4.863296, 6.596553, 2.908584], [3.621772, 2.504249, 2.721452], [2.372462, 0.836055, 4.035632], [4.866971, 4.342759, 3.867337], [-1.298424, 8.347619, 13.226118], [3.639259, 4.816879, 13.294209], [2.397082, 2.956318, 12.081214], [2.397621, 6.534976, 12.071712], [3.629271, 4.809769, 10.863799], [3.624743, 8.31875, 10.907468], [4.866893, 6.613983, 9.665256], [3.627907, 2.600633, 9.929399], [3.640471, 8.445487, 8.546402], [2.388317, 4.38515, 8.731278], [3.623249, 2.742835, 7.52064], [3.672805, 6.157858, 7.543157], [4.887622, 4.456901, 6.298862], [4.931764, 8.031853, 6.292375], [3.665467, 6.135037, 5.029253], [3.608378, 2.729675, 5.100693], [4.877164, 6.648522, 14.482445], [-0.067991, 10.187927, 14.255434], [-1.302203, 8.50083, 15.607513], [4.874585, 4.397832, 15.426491], [-0.065714, 10.313313, 16.715164], [-1.30196, 6.213653, 16.564134], [4.877275, 4.552741, 17.854806], [4.877088, 8.034977, 17.675524], [-0.086169, 2.964789, 0.659983], [-0.088053, 6.449004, 0.477425], [6.092874, 4.786017, 1.771891], [4.856253, 0.676999, 1.623817], [-0.093771, 6.589821, 2.908665], [6.095128, 2.494658, 2.735235], [4.865379, 0.834317, 4.033473], [-0.090942, 4.330031, 3.872182], [1.175303, 8.34869, 13.233535], [6.111157, 4.818011, 13.297784], [4.873101, 2.954942, 12.083717], [4.872189, 6.538282, 12.075582], [6.101928, 4.802974, 10.870314], [-1.317451, 8.319537, 10.889505], [-0.084417, 6.606355, 9.66528], [6.100721, 2.581018, 9.90561], [-1.309197, 8.416942, 8.496254], [4.874914, 4.382549, 8.728769], [6.099915, 2.656601, 7.48066], [6.100278, 6.194851, 7.517312], [-0.096933, 4.441541, 6.295557], [-0.152288, 8.044174, 6.292388], [6.094655, 6.180076, 5.059954], [6.082891, 2.625097, 5.142607]]}}, {"cell": "(10-13) twin boundary with one Mg", "site": "in place of one Co, 0.1 Å from site 7, with like sites only 2.45 Å apart, 12 neighbours at 2.49–2.62 Å and the next at 3.39", "energy_from_the_grain_eV": -0.253, "dft_version": "0.2.0", "k_mesh": [5, 4, 2], "energy_eV": -489418.11063297634, "stress_GPa": [[0.0232, -0.034, 0.0006], [-0.034, -1.4335, 0.6105], [0.0006, 0.6105, -2.9112]], "total_site_moment_bohr_magnetons": 180.33, "start_made_by": "relaxation in the learned potential PET-OMat", "start_angstrom": {"symbols": ["Co", "Co", "Co", "Co", "Co", "Co", "Co", "Co", "Co", "Co", "Co", "Co", "Co", "Co", "Co", "Co", "Co", "Mg", "Co", "Co", "Co", "Co", "Co", "Co", "Co", "Co", "Co", "Co", "Co", "Co", "Co", "Co", "Co", "Co", "Co", "Co", "Co", "Co", "Co", "Co", "Co", "Co", "Co", "Co", "Co", "Co", "Co", "Co", "Co", "Co", "Co", "Co", "Co", "Co", "Co", "Co", "Co", "Co", "Co", "Co", "Co", "Co", "Co", "Co", "Co", "Co", "Co", "Co", "Co", "Co", "Co", "Co", "Co", "Co", "Co", "Co", "Co", "Co", "Co", "Co", "Co", "Co", "Co", "Co", "Co", "Co", "Co", "Co", "Co", "Co", "Co", "Co", "Co", "Co", "Co", "Co"], "cell": [[7.4136, 0.0, 0.0], [-1.2356, 7.573413, 0.0], [-1.215007, 3.408036, 18.323157]], "positions": [[-0.097505, 6.690709, 14.513018], [2.389807, 10.21004, 14.23685], [1.177784, 8.495259, 15.634485], [-0.088597, 4.387685, 15.487026], [2.409285, 10.305262, 16.740951], [1.170353, 6.214014, 16.553644], [-0.065534, 4.549464, 17.892762], [-0.065285, 8.033311, 17.689228], [2.385672, 2.959803, 0.683502], [2.385742, 6.448, 0.499117], [1.149493, 4.778557, 1.805605], [-0.087555, 0.687195, 1.642847], [2.385759, 6.596446, 2.942892], [1.150383, 2.49954, 2.743989], [-0.086235, 0.804521, 4.114138], [2.384119, 4.344883, 3.878604], [3.649072, 8.380087, 13.21516], [1.168018, 4.816219, 13.278751], [-0.088836, 2.8883, 12.011797], [-0.112273, 6.613911, 12.01783], [1.158632, 4.815946, 10.753314], [1.155136, 8.322076, 10.857102], [2.394642, 6.62041, 9.61961], [1.158172, 2.5915, 9.871605], [1.157731, 8.409033, 8.443811], [-0.084479, 4.383019, 8.69772], [1.158527, 2.66977, 7.463253], [1.156134, 6.188038, 7.500845], [2.388581, 4.449633, 6.290854], [2.389039, 8.033061, 6.284155], [1.150854, 6.168852, 5.057359], [1.145968, 2.63996, 5.14083], [2.441527, 6.690875, 14.510505], [4.888489, 10.221006, 14.241637], [3.643112, 8.51436, 15.619091], [2.427483, 4.38762, 15.487381], [4.873123, 10.311695, 16.745624], [3.646287, 6.226151, 16.577048], [2.407694, 4.550055, 17.891319], [2.406192, 8.034536, 17.690493], [4.857419, 2.960772, 0.691657], [4.854583, 6.449444, 0.500749], [3.620498, 4.777966, 1.806401], [2.385397, 0.685219, 1.643443], [4.856266, 6.596137, 2.943793], [3.619881, 2.499702, 2.746239], [2.385206, 0.804861, 4.11408], [4.854833, 4.344267, 3.882295], [-1.306067, 8.36401, 13.211204], [3.697407, 4.841016, 13.306088], [2.407512, 2.871354, 12.019033], [2.441824, 6.613279, 12.019512], [3.615095, 4.807467, 10.863354], [3.627865, 8.342252, 10.867341], [4.859671, 6.608461, 9.635489], [3.631995, 2.595466, 9.880804], [3.630193, 8.40692, 8.449074], [2.40152, 4.384152, 8.697898], [3.633211, 2.669213, 7.470158], [3.628806, 6.189184, 7.503245], [4.859196, 4.448728, 6.299338], [4.859107, 8.034037, 6.283275], [3.622237, 6.167784, 5.058933], [3.616731, 2.639717, 5.145136], [4.8754, 6.664603, 14.491107], [-0.063528, 10.117172, 14.320657], [-1.312346, 8.49487, 15.632242], [4.874531, 4.40377, 15.442405], [-0.066688, 10.307382, 16.74828], [-1.306606, 6.218791, 16.579053], [4.875863, 4.547619, 17.885435], [4.874338, 8.040882, 17.693574], [-0.087841, 2.961775, 0.690948], [-0.087692, 6.447703, 0.500551], [6.090876, 4.779218, 1.808434], [4.856827, 0.687174, 1.643329], [-0.086, 6.596752, 2.9431], [6.0918, 2.499805, 2.74856], [4.855868, 0.804697, 4.114511], [-0.086927, 4.344811, 3.878686], [1.174606, 8.324931, 13.221696], [6.050934, 4.847118, 13.304337], [4.869603, 2.968221, 12.063649], [4.867069, 6.575608, 12.052176], [6.11335, 4.81387, 10.859512], [-1.317737, 8.326007, 10.855222], [-0.080033, 6.61767, 9.614812], [6.09647, 2.603421, 9.877593], [-1.317392, 8.408779, 8.445216], [4.864535, 4.386567, 8.719857], [6.098473, 2.669542, 7.469505], [6.095276, 6.188968, 7.503456], [-0.083326, 4.45022, 6.290843], [-0.083108, 8.032803, 6.283137], [6.092346, 6.167899, 5.058943], [6.088901, 2.640125, 5.14516]]}, "relaxed_by_dft_angstrom": {"symbols": ["Co", "Co", "Co", "Co", "Co", "Co", "Co", "Co", "Co", "Co", "Co", "Co", "Co", "Co", "Co", "Co", "Co", "Mg", "Co", "Co", "Co", "Co", "Co", "Co", "Co", "Co", "Co", "Co", "Co", "Co", "Co", "Co", "Co", "Co", "Co", "Co", "Co", "Co", "Co", "Co", "Co", "Co", "Co", "Co", "Co", "Co", "Co", "Co", "Co", "Co", "Co", "Co", "Co", "Co", "Co", "Co", "Co", "Co", "Co", "Co", "Co", "Co", "Co", "Co", "Co", "Co", "Co", "Co", "Co", "Co", "Co", "Co", "Co", "Co", "Co", "Co", "Co", "Co", "Co", "Co", "Co", "Co", "Co", "Co", "Co", "Co", "Co", "Co", "Co", "Co", "Co", "Co", "Co", "Co", "Co", "Co"], "cell": [[7.4136, 0.0, 0.0], [-1.2356, 7.573413, 0.0], [-1.215007, 3.408036, 18.323157]], "positions": [[-0.111673, 6.697871, 14.511796], [2.39032, 10.213846, 14.243654], [1.178178, 8.509009, 15.634784], [-0.080223, 4.387569, 15.49008], [2.408222, 10.31869, 16.728539], [1.17047, 6.213933, 16.562074], [-0.065198, 4.562314, 17.885237], [-0.066168, 8.028365, 17.695516], [2.385843, 2.969361, 0.680951], [2.388292, 6.44424, 0.507395], [1.149713, 4.787248, 1.798241], [-0.087454, 0.686242, 1.65179], [2.384675, 6.60053, 2.938892], [1.150374, 2.497935, 2.752906], [-0.086136, 0.808301, 4.110881], [2.382356, 4.344883, 3.883369], [3.649435, 8.39625, 13.210394], [1.170514, 4.779877, 13.272882], [-0.088432, 2.87353, 12.003902], [-0.112127, 6.588352, 12.027335], [1.157022, 4.793257, 10.735289], [1.153132, 8.301447, 10.853101], [2.394908, 6.615511, 9.61265], [1.161127, 2.585482, 9.874797], [1.160246, 8.411055, 8.442398], [-0.086403, 4.391458, 8.697258], [1.160332, 2.676065, 7.472876], [1.156099, 6.19634, 7.501905], [2.390622, 4.455953, 6.289634], [2.386319, 8.040158, 6.285863], [1.149832, 6.175546, 5.061891], [1.145003, 2.648611, 5.141228], [2.457124, 6.695262, 14.512794], [4.889577, 10.228737, 14.245774], [3.643068, 8.5253, 15.613826], [2.422614, 4.386161, 15.489927], [4.873936, 10.325837, 16.731788], [3.647389, 6.229517, 16.58543], [2.4074, 4.560369, 17.884806], [2.407379, 8.029518, 17.703935], [4.857916, 2.963368, 0.691507], [4.85438, 6.452647, 0.505249], [3.621358, 4.783236, 1.802852], [2.385331, 0.68253, 1.651996], [4.856664, 6.601018, 2.934991], [3.619163, 2.500524, 2.751084], [2.384548, 0.809133, 4.112302], [4.854393, 4.345938, 3.886387], [-1.311331, 8.360118, 13.202265], [3.708758, 4.833932, 13.300969], [2.410804, 2.835857, 12.030213], [2.441392, 6.593793, 12.030466], [3.609827, 4.789593, 10.874057], [3.63086, 8.341441, 10.863986], [4.856365, 6.58403, 9.640858], [3.625483, 2.588322, 9.872284], [3.632399, 8.40431, 8.454618], [2.403993, 4.393522, 8.696373], [3.638138, 2.668096, 7.468419], [3.629128, 6.202215, 7.49328], [4.859178, 4.45475, 6.298176], [4.859075, 8.042714, 6.28203], [3.621267, 6.17565, 5.060905], [3.617363, 2.648135, 5.1403], [4.875727, 6.68595, 14.492773], [-0.059861, 10.096444, 14.327671], [-1.312441, 8.508613, 15.622816], [4.874562, 4.411894, 15.456525], [-0.065923, 10.313058, 16.758315], [-1.30755, 6.219752, 16.587532], [4.876457, 4.55403, 17.88452], [4.874346, 8.037891, 17.706737], [-0.08848, 2.968174, 0.687835], [-0.090501, 6.446389, 0.510269], [6.090395, 4.784148, 1.803428], [4.855332, 0.685073, 1.653005], [-0.085226, 6.601658, 2.938924], [6.091702, 2.499868, 2.754381], [4.855401, 0.808832, 4.109757], [-0.086172, 4.345464, 3.883173], [1.180455, 8.287499, 13.238756], [6.042471, 4.842499, 13.298902], [4.872945, 2.963397, 12.042711], [4.862958, 6.570289, 12.053093], [6.111448, 4.802782, 10.868061], [-1.326799, 8.310214, 10.838363], [-0.082178, 6.613056, 9.60581], [6.095257, 2.597349, 9.866022], [-1.316326, 8.404893, 8.440795], [4.864696, 4.387753, 8.709578], [6.101003, 2.668712, 7.464744], [6.094828, 6.198347, 7.49537], [-0.084919, 4.45669, 6.290292], [-0.08193, 8.040851, 6.285378], [6.091333, 6.17558, 5.061597], [6.087565, 2.64903, 5.139789]]}}, {"cell": "(10-13) twin boundary with one Mg", "site": "in place of one Co, 0.1 Å from site 1, with like sites only 2.33 Å apart, 11 neighbours at 2.42–2.58 Å and the next at 3.31", "energy_from_the_grain_eV": -0.173, "dft_version": "0.2.0", "k_mesh": [5, 4, 2], "energy_eV": -489418.04291854077, "stress_GPa": [[0.4072, -0.0458, 0.0184], [-0.0458, -1.5985, 0.4516], [0.0184, 0.4516, -2.4463]], "total_site_moment_bohr_magnetons": 180.05, "start_made_by": "relaxation in the learned potential PET-OMat", "start_angstrom": {"symbols": ["Co", "Co", "Co", "Co", "Co", "Co", "Co", "Co", "Co", "Co", "Co", "Co", "Co", "Co", "Co", "Co", "Co", "Co", "Co", "Co", "Co", "Co", "Co", "Co", "Co", "Co", "Co", "Co", "Co", "Co", "Co", "Co", "Co", "Co", "Co", "Co", "Co", "Co", "Co", "Co", "Co", "Co", "Co", "Co", "Co", "Co", "Co", "Co", "Co", "Co", "Co", "Co", "Co", "Co", "Co", "Co", "Co", "Co", "Co", "Co", "Co", "Co", "Co", "Mg", "Co", "Co", "Co", "Co", "Co", "Co", "Co", "Co", "Co", "Co", "Co", "Co", "Co", "Co", "Co", "Co", "Co", "Co", "Co", "Co", "Co", "Co", "Co", "Co", "Co", "Co", "Co", "Co", "Co", "Co", "Co", "Co"], "cell": [[7.4136, 0.0, 0.0], [-1.2356, 7.573413, 0.0], [-1.215007, 3.408036, 18.323157]], "positions": [[-0.06635, 6.658531, 14.478958], [2.403765, 10.196941, 14.246559], [1.168699, 8.500547, 15.613478], [-0.067922, 4.403207, 15.417474], [2.404843, 10.310765, 16.719976], [1.168735, 6.21915, 16.551911], [-0.067311, 4.547321, 17.861922], [-0.067979, 8.03686, 17.66933], [2.382187, 2.955857, 0.667345], [2.384213, 6.445513, 0.475674], [1.147869, 4.774878, 1.78352], [-0.087475, 0.692892, 1.621973], [2.384144, 6.584759, 2.921624], [1.159021, 2.497872, 2.743768], [-0.085514, 0.791377, 4.092487], [2.368367, 4.367926, 3.850673], [3.642663, 8.362356, 13.21613], [1.165234, 4.8359, 13.301676], [-0.073172, 2.96821, 12.068008], [-0.073533, 6.556325, 12.062193], [1.154792, 4.815612, 10.856324], [1.148207, 8.333942, 10.887696], [2.392812, 6.632769, 9.655305], [1.15821, 2.596691, 9.896496], [1.157351, 8.405956, 8.461388], [-0.080182, 4.373217, 8.71468], [1.184415, 2.675533, 7.459709], [1.141361, 6.180489, 7.53103], [2.360154, 4.489865, 6.34263], [2.39301, 7.911226, 6.34389], [1.147012, 6.156359, 5.053661], [1.072126, 2.647339, 5.132591], [2.405075, 6.65728, 14.480298], [4.875994, 10.196832, 14.245204], [3.639341, 8.500189, 15.614073], [2.402922, 4.402229, 15.417554], [4.875446, 10.309924, 16.719207], [3.64027, 6.218583, 16.552035], [2.405257, 4.546313, 17.861372], [2.404459, 8.035907, 17.671827], [4.858306, 2.955125, 0.666953], [4.855901, 6.446931, 0.47782], [3.620945, 4.770237, 1.791035], [2.385059, 0.681982, 1.614653], [4.860301, 6.58699, 2.924255], [3.62115, 2.498009, 2.694368], [2.354004, 0.749059, 4.067041], [4.872849, 4.371087, 3.852541], [-1.299597, 8.363922, 13.208465], [3.637801, 4.835974, 13.303707], [2.393722, 2.973716, 12.081518], [2.396892, 6.555587, 12.064922], [3.632187, 4.825336, 10.863252], [3.629547, 8.336878, 10.892918], [4.86593, 6.633693, 9.651849], [3.629752, 2.597962, 9.949119], [3.628648, 8.405849, 8.461094], [2.384052, 4.409493, 8.751152], [3.631486, 2.711976, 7.640911], [3.636743, 6.175227, 7.535398], [4.89488, 4.488466, 6.341003], [4.840447, 8.043192, 6.274159], [3.624719, 6.124579, 5.058246], [3.619096, 2.572014, 5.232999], [4.877345, 6.658139, 14.479999], [-0.068684, 10.196749, 14.24516], [-1.302596, 8.500508, 15.61042], [4.875349, 4.403155, 15.417686], [-0.067188, 10.310377, 16.719904], [-1.30218, 6.219832, 16.555028], [4.877654, 4.546186, 17.86245], [4.876118, 8.036776, 17.668722], [-0.087122, 2.957296, 0.677107], [-0.089331, 6.448922, 0.47599], [6.091727, 4.769566, 1.781087], [4.855314, 0.680195, 1.616631], [-0.087806, 6.591424, 2.919439], [6.078588, 2.495121, 2.746139], [4.885939, 0.735911, 4.075466], [-0.08959, 4.366815, 3.858364], [1.172137, 8.363138, 13.213811], [6.109929, 4.83584, 13.301787], [4.873729, 2.974078, 12.082104], [4.87266, 6.556355, 12.064259], [6.106421, 4.81562, 10.856709], [-1.31344, 8.337831, 10.877044], [-0.082128, 6.616453, 9.646977], [6.100214, 2.595103, 9.896448], [-1.31321, 8.426374, 8.451877], [4.880091, 4.409671, 8.74905], [6.076285, 2.670515, 7.45794], [6.104099, 6.210214, 7.513925], [-0.086168, 4.459429, 6.299624], [-0.063668, 8.05368, 6.27412], [6.097185, 6.18064, 5.062314], [6.16374, 2.642337, 5.131659]]}, "relaxed_by_dft_angstrom": {"symbols": ["Co", "Co", "Co", "Co", "Co", "Co", "Co", "Co", "Co", "Co", "Co", "Co", "Co", "Co", "Co", "Co", "Co", "Co", "Co", "Co", "Co", "Co", "Co", "Co", "Co", "Co", "Co", "Co", "Co", "Co", "Co", "Co", "Co", "Co", "Co", "Co", "Co", "Co", "Co", "Co", "Co", "Co", "Co", "Co", "Co", "Co", "Co", "Co", "Co", "Co", "Co", "Co", "Co", "Co", "Co", "Co", "Co", "Co", "Co", "Co", "Co", "Co", "Co", "Mg", "Co", "Co", "Co", "Co", "Co", "Co", "Co", "Co", "Co", "Co", "Co", "Co", "Co", "Co", "Co", "Co", "Co", "Co", "Co", "Co", "Co", "Co", "Co", "Co", "Co", "Co", "Co", "Co", "Co", "Co", "Co", "Co"], "cell": [[7.4136, 0.0, 0.0], [-1.2356, 7.573413, 0.0], [-1.215007, 3.408036, 18.323157]], "positions": [[-0.067137, 6.650895, 14.480184], [2.403897, 10.190781, 14.244473], [1.167954, 8.494052, 15.613096], [-0.067933, 4.399306, 15.418699], [2.404858, 10.303936, 16.723567], [1.168846, 6.215593, 16.551903], [-0.066855, 4.543559, 17.864085], [-0.06933, 8.038432, 17.66534], [2.380833, 2.950523, 0.671582], [2.381419, 6.446456, 0.469743], [1.148536, 4.767904, 1.790958], [-0.088988, 0.692618, 1.62851], [2.385314, 6.572846, 2.929311], [1.156799, 2.499279, 2.743885], [-0.084584, 0.784611, 4.085045], [2.372008, 4.373068, 3.848362], [3.641879, 8.353424, 13.219088], [1.165674, 4.826761, 13.299172], [-0.073043, 2.959218, 12.070497], [-0.073915, 6.550544, 12.065078], [1.156875, 4.806917, 10.862991], [1.145608, 8.329293, 10.887591], [2.393385, 6.628581, 9.65028], [1.156788, 2.598333, 9.899792], [1.156962, 8.415597, 8.465111], [-0.081073, 4.377474, 8.719495], [1.175906, 2.683997, 7.460008], [1.13904, 6.19296, 7.531725], [2.35734, 4.499822, 6.341126], [2.395312, 7.912235, 6.34877], [1.144969, 6.17822, 5.054462], [1.070732, 2.656833, 5.134081], [2.404957, 6.648034, 14.480794], [4.875643, 10.190367, 14.246124], [3.63963, 8.493992, 15.61299], [2.40282, 4.397271, 15.416173], [4.876031, 10.307637, 16.717498], [3.638612, 6.216218, 16.55048], [2.405491, 4.543402, 17.860783], [2.404568, 8.034807, 17.667726], [4.859487, 2.949051, 0.670227], [4.858782, 6.451027, 0.473575], [3.619945, 4.775421, 1.782747], [2.386209, 0.677017, 1.615807], [4.8629, 6.578876, 2.930886], [3.621509, 2.512476, 2.679349], [2.357535, 0.757068, 4.06533], [4.867895, 4.380515, 3.850699], [-1.299672, 8.355947, 13.208321], [3.638069, 4.824806, 13.302745], [2.395807, 2.966891, 12.083697], [2.396882, 6.54873, 12.062111], [3.631396, 4.815423, 10.863146], [3.629644, 8.330928, 10.891717], [4.864242, 6.631668, 9.654336], [3.628509, 2.589437, 9.948655], [3.632393, 8.419592, 8.467568], [2.387398, 4.410225, 8.747805], [3.63268, 2.720313, 7.638401], [3.636966, 6.187112, 7.537949], [4.897258, 4.493617, 6.337405], [4.845842, 8.057991, 6.269622], [3.623978, 6.153381, 5.057945], [3.618787, 2.586544, 5.222432], [4.876892, 6.650427, 14.4805], [-0.068476, 10.189912, 14.245677], [-1.303013, 8.49506, 15.607344], [4.874219, 4.399773, 15.416056], [-0.067634, 10.306975, 16.718489], [-1.302851, 6.21535, 16.555828], [4.876234, 4.544989, 17.861747], [4.876315, 8.03876, 17.663769], [-0.087083, 2.956113, 0.669239], [-0.090044, 6.44734, 0.479102], [6.092653, 4.761288, 1.787695], [4.855161, 0.678035, 1.611552], [-0.090015, 6.592271, 2.913612], [6.078997, 2.495908, 2.746794], [4.882629, 0.748276, 4.069258], [-0.090316, 4.378234, 3.870203], [1.172904, 8.353629, 13.217172], [6.110889, 4.827344, 13.29874], [4.873975, 2.967938, 12.084219], [4.872898, 6.54863, 12.06501], [6.104498, 4.807883, 10.863312], [-1.314079, 8.33318, 10.872488], [-0.080676, 6.61393, 9.650349], [6.099861, 2.596396, 9.899138], [-1.311438, 8.421121, 8.453101], [4.876246, 4.41159, 8.745217], [6.089218, 2.678157, 7.456369], [6.10376, 6.214341, 7.515154], [-0.084094, 4.47795, 6.307943], [-0.066898, 8.068127, 6.26908], [6.097534, 6.201877, 5.070723], [6.166212, 2.65032, 5.132336]]}}, {"cell": "clean Σ7(0001) twist boundary", "dft_version": "0.2.0", "k_mesh": [5, 5, 2], "energy_eV": -431046.17620130535, "stress_GPa": [[-1.3442, -0.006, 0.0108], [-0.006, -1.329, -0.0313], [0.0108, -0.0313, -3.2466]], "total_site_moment_bohr_magnetons": 160.09, "start_made_by": "relaxation in the learned potential PET-OMat", "start_angstrom": {"symbols": ["Co", "Co", "Co", "Co", "Co", "Co", "Co", "Co", "Co", "Co", "Co", "Co", "Co", "Co", "Co", "Co", "Co", "Co", "Co", "Co", "Co", "Co", "Co", "Co", "Co", "Co", "Co", "Co", "Co", "Co", "Co", "Co", "Co", "Co", "Co", "Co", "Co", "Co", "Co", "Co", "Co", "Co", "Co", "Co", "Co", "Co", "Co", "Co", "Co", "Co", "Co", "Co", "Co", "Co", "Co", "Co", "Co", "Co", "Co", "Co", "Co", "Co", "Co", "Co", "Co", "Co", "Co", "Co", "Co", "Co", "Co", "Co", "Co", "Co", "Co", "Co", "Co", "Co", "Co", "Co", "Co", "Co", "Co", "Co"], "cell": [[6.178, 2.140122, 0.0], [1.2356, 6.420366, 0.0], [1.2356, -3.56687, 24.167073]], "positions": [[3.109958, 3.232717, 21.205928], [8.099019, 4.728176, 19.216501], [3.102737, -1.06841, 21.168282], [1.842533, -1.735277, 19.167559], [4.30839, 1.082923, 21.205928], [3.066512, 0.329176, 19.167559], [5.570951, 3.195693, 21.205928], [4.329766, 2.503778, 19.193029], [5.565366, -1.063092, 21.180393], [5.607125, 4.547676, 19.216501], [6.792076, 1.072266, 21.168282], [5.461155, 0.375604, 19.216501], [8.036886, 3.227232, 21.168282], [6.844653, 2.497068, 19.167559], [0.62075, 0.366037, 1.018913], [8.038783, 4.641519, 23.182431], [1.853599, 2.504658, 1.017459], [1.856845, -1.771724, 23.183884], [3.093213, 4.64079, 1.018913], [3.09092, 0.359794, 23.183884], [4.332936, 6.784751, 1.018913], [4.329766, 2.503778, 23.198662], [4.329766, 2.503778, 1.002681], [4.326596, -1.777195, 23.182431], [5.568612, 4.647761, 1.017459], [5.56632, 0.366766, 23.182431], [6.802687, 6.77928, 1.017459], [6.805933, 2.502897, 23.183884], [0.560513, 0.27938, 4.984842], [5.549575, 1.774838, 2.995415], [1.814879, 2.510487, 5.033784], [0.622646, 1.780323, 3.033061], [3.198378, 4.631952, 4.984842], [1.867456, 3.935289, 3.033061], [3.052408, 0.459879, 4.984842], [3.094166, 6.070648, 3.02095], [4.329766, 2.503778, 5.008314], [3.088582, 1.811862, 2.995415], [5.593021, 4.678379, 5.033784], [4.351142, 3.924633, 2.995415], [6.816999, 6.742833, 5.033784], [5.556796, 6.075965, 3.033061], [1.35106, -1.677017, 15.078952], [6.196111, 0.234161, 17.068379], [4.862754, 3.838095, 15.116598], [3.460077, 3.582513, 17.117321], [7.140845, 2.893567, 15.078952], [5.698824, 2.717583, 17.117321], [3.261794, -0.125582, 15.078952], [1.858566, -0.349718, 17.091851], [6.800966, 5.357274, 15.104486], [4.126539, -1.165478, 17.068379], [2.90772, 2.2982, 15.116598], [7.609048, 4.162406, 17.068379], [5.218825, 1.375039, 15.116598], [3.830398, 1.211237, 17.117321], [2.564355, 4.742569, 11.098894], [6.095178, 0.264987, 13.102449], [4.855951, 3.824851, 11.100347], [3.448776, 3.620003, 13.100996], [7.151322, 2.913273, 11.098894], [5.736941, 2.708625, 13.100996], [3.273622, -0.144509, 11.098894], [1.858566, -0.349718, 13.086218], [6.800966, 5.357274, 11.115126], [5.38591, 5.152064, 13.102449], [2.922591, 2.298931, 11.100347], [1.508211, 2.094282, 13.102449], [5.210756, 1.387552, 11.100347], [3.803581, 1.182705, 13.100996], [2.463421, 4.773394, 7.132964], [7.308473, 6.684573, 9.122391], [4.829134, 3.796319, 7.084023], [3.440708, 3.632517, 9.084745], [1.050484, 0.84515, 7.132964], [5.751812, 2.709356, 9.084745], [4.532993, 6.173033, 7.132964], [1.858566, -0.349718, 9.096857], [6.800966, 5.357274, 7.109492], [5.397738, 5.133138, 9.122391], [2.960709, 2.289972, 7.084023], [1.518688, 2.113989, 9.122391], [5.199456, 1.425042, 7.084023], [3.796779, 1.169461, 9.084745]]}, "relaxed_by_dft_angstrom": {"symbols": ["Co", "Co", "Co", "Co", "Co", "Co", "Co", "Co", "Co", "Co", "Co", "Co", "Co", "Co", "Co", "Co", "Co", "Co", "Co", "Co", "Co", "Co", "Co", "Co", "Co", "Co", "Co", "Co", "Co", "Co", "Co", "Co", "Co", "Co", "Co", "Co", "Co", "Co", "Co", "Co", "Co", "Co", "Co", "Co", "Co", "Co", "Co", "Co", "Co", "Co", "Co", "Co", "Co", "Co", "Co", "Co", "Co", "Co", "Co", "Co", "Co", "Co", "Co", "Co", "Co", "Co", "Co", "Co", "Co", "Co", "Co", "Co", "Co", "Co", "Co", "Co", "Co", "Co", "Co", "Co", "Co", "Co", "Co", "Co"], "cell": [[6.178, 2.140122, 0.0], [1.2356, 6.420366, 0.0], [1.2356, -3.56687, 24.167073]], "positions": [[3.113488, 3.237392, 21.178122], [8.104955, 4.732617, 19.207993], [3.109112, -1.064983, 21.14821], [1.845696, -1.74068, 19.164713], [4.302576, 1.083643, 21.178122], [3.06961, 0.334617, 19.164713], [5.573234, 3.190298, 21.178122], [4.329766, 2.503778, 19.206269], [5.565366, -1.063092, 21.175832], [5.608003, 4.540315, 19.207993], [6.791856, 1.065032, 21.14821], [5.454341, 0.378523, 19.207993], [8.030731, 3.231041, 21.14821], [6.838393, 2.497031, 19.164713], [0.619379, 0.366729, 1.002921], [8.040153, 4.640826, 23.198422], [1.853692, 2.502887, 0.995248], [1.855358, -1.77269, 23.206095], [3.093298, 4.639257, 1.002921], [3.0925, 0.358989, 23.206095], [4.334221, 6.785591, 1.002921], [4.329766, 2.503778, 23.218346], [4.329766, 2.503778, 0.982997], [4.325311, -1.778036, 23.198422], [5.567032, 4.648567, 0.995248], [5.566234, 0.368299, 23.198422], [6.804175, 6.780246, 0.995248], [6.805841, 2.504668, 23.206095], [0.554578, 0.274939, 4.99335], [5.546044, 1.770163, 3.023222], [1.821139, 2.510525, 5.03663], [0.628802, 1.776515, 3.053133], [3.205192, 4.629032, 4.99335], [1.867677, 3.942524, 3.053133], [3.051529, 0.467241, 4.99335], [3.094166, 6.070648, 3.025511], [4.329766, 2.503778, 4.995074], [3.086298, 1.817257, 3.023222], [5.589923, 4.672939, 5.03663], [4.356956, 3.923913, 3.023222], [6.813837, 6.748235, 5.03663], [5.55042, 6.072539, 3.053133], [1.356725, -1.678507, 15.106758], [6.203522, 0.234343, 17.076887], [4.869883, 3.839346, 15.13667], [3.459219, 3.588715, 17.120167], [7.136722, 2.889405, 15.106758], [5.704623, 2.715225, 17.120167], [3.260251, -0.119931, 15.106758], [1.858566, -0.349718, 17.078611], [6.800966, 5.357274, 15.109048], [4.122676, -1.15915, 17.076887], [2.903072, 2.303748, 15.13667], [7.6055, 4.155896, 17.076887], [5.216344, 1.368239, 15.13667], [3.825457, 1.207394, 17.120167], [2.563706, 4.741177, 11.114885], [6.095826, 0.266379, 13.086458], [4.854928, 3.8263, 11.122559], [3.44701, 3.619842, 13.078785], [7.15044, 2.914531, 11.114885], [5.737685, 2.710235, 13.078785], [3.275152, -0.144374, 11.114885], [1.858566, -0.349718, 13.066533], [6.800966, 5.357274, 11.13481], [5.384381, 5.15193, 13.086458], [2.921848, 2.29732, 11.122559], [1.509092, 2.093025, 13.086458], [5.212523, 1.387713, 11.122559], [3.804604, 1.181256, 13.078785], [2.45601, 4.773212, 7.124457], [7.302807, 6.686062, 9.094585], [4.834076, 3.800162, 7.081176], [3.443188, 3.639317, 9.064674], [1.054032, 0.851659, 7.124457], [5.756461, 2.703808, 9.064674], [4.536856, 6.166706, 7.124457], [1.858566, -0.349718, 9.092295], [6.800966, 5.357274, 7.122733], [5.399281, 5.127486, 9.094585], [2.95491, 2.292331, 7.081176], [1.52281, 2.118151, 9.094585], [5.200313, 1.418841, 7.081176], [3.78965, 1.168209, 9.064674]]}}, {"cell": "Σ7(0001) twist boundary with one Mg", "site": "in place of one Co, 0.4 Å from site 1, with like sites only 2.26 Å apart, 10 neighbours at 2.38–2.59 Å and the next at 3.14", "energy_from_the_grain_eV": -0.383, "dft_version": "0.2.0", "k_mesh": [5, 5, 2], "energy_eV": -427840.3215729138, "stress_GPa": [[-2.2505, 0.0001, 0.0295], [0.0001, -2.2413, -0.0068], [0.0295, -0.0068, -4.6472]], "total_site_moment_bohr_magnetons": 157.15, "start_made_by": "relaxation in the learned potential PET-OMat", "start_angstrom": {"symbols": ["Co", "Co", "Co", "Co", "Co", "Co", "Co", "Co", "Co", "Co", "Co", "Co", "Co", "Co", "Co", "Co", "Co", "Co", "Co", "Co", "Co", "Co", "Co", "Co", "Co", "Co", "Co", "Co", "Mg", "Co", "Co", "Co", "Co", "Co", "Co", "Co", "Co", "Co", "Co", "Co", "Co", "Co", "Co", "Co", "Co", "Co", "Co", "Co", "Co", "Co", "Co", "Co", "Co", "Co", "Co", "Co", "Co", "Co", "Co", "Co", "Co", "Co", "Co", "Co", "Co", "Co", "Co", "Co", "Co", "Co", "Co", "Co", "Co", "Co", "Co", "Co", "Co", "Co", "Co", "Co", "Co", "Co", "Co", "Co"], "cell": [[6.178, 2.140122, 0.0], [1.2356, 6.420366, 0.0], [1.2356, -3.56687, 24.167073]], "positions": [[3.276504, 3.426429, 21.169523], [8.237995, 4.888203, 19.168886], [3.292181, -0.875138, 21.161882], [2.062731, -1.609345, 19.17455], [4.478958, 1.28128, 21.154148], [3.206626, 0.492019, 19.214707], [5.739886, 3.402544, 21.14469], [4.469697, 2.705202, 19.190635], [5.755144, -0.83734, 21.177396], [5.850514, 4.821843, 19.209043], [6.994803, 1.275615, 21.152424], [5.70134, 0.672159, 19.209043], [8.200538, 3.438161, 21.152424], [6.97351, 2.70834, 19.165342], [0.800402, 0.568951, 0.990595], [8.217365, 4.846987, 23.193092], [2.037142, 2.713859, 0.970802], [2.034864, -1.572955, 23.199311], [3.279498, 4.843627, 0.977021], [3.271238, 0.566379, 23.188232], [4.514056, 6.992812, 0.97709], [4.508975, 2.709331, 23.196784], [4.502458, 2.704475, 0.973329], [4.509877, -1.575037, 23.182013], [5.737595, 4.85127, 0.970871], [5.744814, 0.5732, 23.182013], [6.98206, 6.984281, 0.970871], [6.97968, 2.710151, 23.188361], [0.795838, 0.563817, 5.075244], [5.714056, 1.972119, 2.98571], [2.03959, 2.810304, 5.000609], [0.805451, 2.023329, 2.977976], [3.370045, 4.798146, 5.006274], [2.055629, 4.176702, 3.014045], [3.362773, 0.619027, 5.016443], [3.302039, 6.261333, 2.962462], [4.422363, 2.653936, 4.984525], [3.231936, 1.998852, 3.021779], [5.658148, 4.899886, 5.010778], [4.535107, 4.101621, 3.021779], [6.968859, 6.893793, 5.010778], [5.737796, 6.271824, 3.012322], [1.173087, -1.871052, 15.150682], [5.962475, -0.043143, 17.086452], [4.692865, 3.611883, 15.142949], [3.272119, 3.427959, 17.128811], [6.975651, 2.704219, 15.121404], [5.608933, 2.484668, 17.118983], [3.092646, -0.319211, 15.140617], [1.681789, -0.513272, 17.102899], [6.60703, 5.140232, 15.11737], [3.869619, -1.442379, 17.086452], [2.725516, 2.109379, 15.142949], [7.472849, 4.004752, 17.124648], [5.057619, 1.162849, 15.132884], [3.692229, 1.052845, 17.080787], [2.381667, 4.524315, 11.144941], [5.924523, 0.057404, 13.113038], [4.673331, 3.64256, 11.151162], [3.271208, 3.421594, 13.105035], [6.978891, 2.709638, 11.154405], [5.564818, 2.508444, 13.093392], [3.10627, -0.346292, 11.152013], [1.684167, -0.557, 13.095919], [6.620431, 5.160151, 11.155706], [5.209175, 4.948866, 13.113038], [2.761509, 2.096836, 11.151162], [1.335961, 1.893806, 13.099612], [5.037914, 1.171457, 11.158234], [3.627763, 0.97856, 13.106818], [2.334719, 4.546531, 7.077526], [7.137667, 6.499788, 9.083429], [4.717583, 3.669251, 7.08319], [3.275454, 3.428556, 9.060302], [0.805322, 0.574768, 7.416453], [5.524385, 2.498198, 9.164319], [4.302545, 6.011269, 7.084436], [1.70901, -0.593855, 9.179832], [6.690054, 5.152246, 7.106185], [5.239303, 4.946366, 9.083429], [2.758353, 2.055506, 7.08319], [1.358697, 1.939169, 9.156585], [5.009038, 1.229339, 7.0901], [3.608697, 0.953816, 9.091163]]}, "relaxed_by_dft_angstrom": {"symbols": ["Co", "Co", "Co", "Co", "Co", "Co", "Co", "Co", "Co", "Co", "Co", "Co", "Co", "Co", "Co", "Co", "Co", "Co", "Co", "Co", "Co", "Co", "Co", "Co", "Co", "Co", "Co", "Co", "Mg", "Co", "Co", "Co", "Co", "Co", "Co", "Co", "Co", "Co", "Co", "Co", "Co", "Co", "Co", "Co", "Co", "Co", "Co", "Co", "Co", "Co", "Co", "Co", "Co", "Co", "Co", "Co", "Co", "Co", "Co", "Co", "Co", "Co", "Co", "Co", "Co", "Co", "Co", "Co", "Co", "Co", "Co", "Co", "Co", "Co", "Co", "Co", "Co", "Co", "Co", "Co", "Co", "Co", "Co", "Co"], "cell": [[6.178, 2.140122, 0.0], [1.2356, 6.420366, 0.0], [1.2356, -3.56687, 24.167073]], "positions": [[3.270546, 3.419901, 21.172085], [8.240625, 4.882657, 19.165798], [3.287408, -0.879517, 21.17557], [2.05177, -1.615148, 19.162581], [4.482176, 1.27368, 21.177437], [3.202602, 0.477394, 19.211062], [5.730077, 3.400812, 21.162592], [4.46092, 2.710443, 19.166715], [5.748948, -0.838261, 21.175412], [5.852092, 4.828785, 19.210839], [6.99921, 1.278275, 21.160885], [5.6992, 0.668912, 19.213288], [8.203361, 3.438224, 21.161149], [6.978929, 2.705272, 19.186729], [0.799588, 0.566397, 0.990196], [8.213724, 4.842062, 23.187226], [2.035595, 2.707285, 0.988401], [2.031517, -1.573693, 23.187214], [3.271598, 4.845386, 0.987903], [3.267265, 0.562069, 23.169983], [4.509823, 6.990361, 0.988988], [4.508276, 2.708113, 23.187384], [4.505558, 2.70586, 0.987889], [4.50992, -1.575442, 23.170036], [5.737252, 4.846996, 0.988802], [5.740402, 0.569508, 23.16978], [6.979455, 6.981721, 0.989271], [6.977212, 2.705309, 23.188179], [0.803106, 0.568455, 5.110644], [5.719678, 1.984634, 2.963166], [2.037426, 2.804916, 5.003526], [0.804842, 2.019477, 2.963574], [3.356523, 4.800224, 5.003489], [2.056344, 4.170934, 3.00329], [3.360994, 0.602509, 5.002079], [3.291927, 6.257619, 2.963512], [4.426243, 2.661143, 5.002182], [3.22996, 1.992648, 3.003724], [5.672927, 4.906807, 5.000494], [4.52964, 4.098518, 3.003641], [6.96639, 6.897751, 4.999319], [5.742928, 6.273926, 2.998], [1.173484, -1.860372, 15.139154], [5.954493, -0.043686, 17.08571], [4.691917, 3.607205, 15.140885], [3.275948, 3.423039, 17.110821], [6.981628, 2.711185, 15.120104], [5.612833, 2.495397, 17.129444], [3.099652, -0.319723, 15.122298], [1.675859, -0.505338, 17.125405], [6.606882, 5.144808, 15.124167], [3.874852, -1.43977, 17.083227], [2.725792, 2.106173, 15.140423], [7.477888, 4.003395, 17.125849], [5.063439, 1.168851, 15.12456], [3.704452, 1.056768, 17.085623], [2.379263, 4.524375, 11.140448], [5.924492, 0.059183, 13.121186], [4.67616, 3.648984, 11.140038], [3.275521, 3.424461, 13.114782], [6.981578, 2.710791, 11.142509], [5.563275, 2.51325, 13.095253], [3.104519, -0.331325, 11.15115], [1.684354, -0.558803, 13.095187], [6.612518, 5.154058, 11.151196], [5.2138, 4.952682, 13.12123], [2.769452, 2.098057, 11.140045], [1.34237, 1.898209, 13.095256], [5.050191, 1.169359, 11.150588], [3.62968, 0.981422, 13.121061], [2.34287, 4.549281, 7.068706], [7.139322, 6.512175, 9.087607], [4.714789, 3.662162, 7.070284], [3.27361, 3.423017, 9.038442], [0.802043, 0.567838, 7.490709], [5.500433, 2.501501, 9.187893], [4.30051, 6.018138, 7.076027], [1.722851, -0.607726, 9.188063], [6.68762, 5.153386, 7.076649], [5.251382, 4.951503, 9.088067], [2.759762, 2.051613, 7.071124], [1.361726, 1.955149, 9.188677], [5.007586, 1.233598, 7.07597], [3.608193, 0.945813, 9.088453]]}}, {"cell": "Σ7(0001) twist boundary with one Mg", "site": "in place of one Co, 0.0 Å from site 3, 12 neighbours at 2.48–2.58 Å and the next at 3.44", "energy_from_the_grain_eV": -0.068, "dft_version": "0.2.0", "k_mesh": [5, 5, 2], "energy_eV": -427840.01059074706, "stress_GPa": [[-2.424, -0.0059, 0.0091], [-0.0059, -2.4085, -0.0309], [0.0091, -0.0309, -4.4421]], "total_site_moment_bohr_magnetons": 157.1, "start_made_by": "relaxation in the learned potential PET-OMat", "start_angstrom": {"symbols": ["Co", "Co", "Co", "Co", "Co", "Co", "Co", "Co", "Co", "Co", "Co", "Co", "Co", "Co", "Co", "Co", "Co", "Co", "Co", "Co", "Co", "Co", "Co", "Co", "Co", "Co", "Co", "Co", "Co", "Co", "Co", "Co", "Co", "Co", "Co", "Co", "Mg", "Co", "Co", "Co", "Co", "Co", "Co", "Co", "Co", "Co", "Co", "Co", "Co", "Co", "Co", "Co", "Co", "Co", "Co", "Co", "Co", "Co", "Co", "Co", "Co", "Co", "Co", "Co", "Co", "Co", "Co", "Co", "Co", "Co", "Co", "Co", "Co", "Co", "Co", "Co", "Co", "Co", "Co", "Co", "Co", "Co", "Co", "Co"], "cell": [[6.178, 2.140122, 0.0], [1.2356, 6.420366, 0.0], [1.2356, -3.56687, 24.167073]], "positions": [[3.115628, 3.238093, 21.170347], [8.108012, 4.73507, 19.205646], [3.111861, -1.06486, 21.139267], [1.848231, -1.739459, 19.163062], [4.305017, 1.084332, 21.170347], [3.071402, 0.335388, 19.163062], [5.575535, 3.191254, 21.170347], [4.33206, 2.50456, 19.205227], [5.56766, -1.06231, 21.168827], [5.611362, 4.5396, 19.205646], [6.793352, 1.065749, 21.139267], [5.454805, 0.379131, 19.205646], [8.033368, 3.232546, 21.139267], [6.840946, 2.497383, 19.163062], [0.621751, 0.377032, 0.977298], [8.042314, 4.639836, 23.18526], [1.847486, 2.50081, 0.977019], [1.855831, -1.770763, 23.187979], [3.087306, 4.635346, 0.977298], [3.094712, 0.357621, 23.187979], [4.344721, 6.781544, 0.977298], [4.33206, 2.50456, 23.202577], [4.33206, 2.50456, 0.96529], [4.326136, -1.776254, 23.18526], [5.571099, 4.658139, 0.977019], [5.570128, 0.369852, 23.18526], [6.813194, 6.775096, 0.977019], [6.810036, 2.506454, 23.187979], [0.635176, 0.274325, 4.954662], [5.573871, 1.757226, 2.957462], [1.766864, 2.473755, 5.077986], [0.606287, 1.781048, 3.062708], [3.169543, 4.698325, 4.954662], [1.879126, 3.919944, 3.062708], [3.013462, 0.400907, 4.954662], [3.09646, 6.07143, 2.961048], [4.33206, 2.50456, 5.035014], [3.063944, 1.802786, 2.957462], [5.587981, 4.741486, 5.077986], [4.358364, 3.953667, 2.957462], [6.876936, 6.718803, 5.077986], [5.568368, 6.09293, 3.062708], [1.359583, -1.677836, 15.118906], [6.207411, 0.234683, 17.083065], [4.872427, 3.840517, 15.14819], [3.461834, 3.588884, 17.125364], [7.138639, 2.889754, 15.118906], [5.706225, 2.716035, 17.125364], [3.262358, -0.118606, 15.118906], [1.86086, -0.348936, 17.083921], [6.80326, 5.358056, 15.121403], [4.124555, -1.156766, 17.083065], [2.904903, 2.304552, 15.14819], [7.606614, 4.155517, 17.083065], [5.21885, 1.368609, 15.14819], [3.82812, 1.208761, 17.125364], [2.566218, 4.747454, 11.140482], [6.09927, 0.266046, 13.105087], [4.859597, 3.828836, 11.1515], [3.449449, 3.620978, 13.097165], [7.157383, 2.912376, 11.140482], [5.740213, 2.710713, 13.097165], [3.272578, -0.146151, 11.140482], [1.86086, -0.348936, 13.087397], [6.80326, 5.358056, 11.158719], [5.387065, 5.154266, 13.105087], [2.921435, 2.299282, 11.1515], [1.509844, 2.093367, 13.105087], [5.215147, 1.385561, 11.1515], [3.806518, 1.181987, 13.097165], [2.489435, 4.747758, 7.122903], [7.317644, 6.684729, 9.119539], [4.845302, 3.83835, 7.181294], [3.443399, 3.640514, 9.113241], [1.018039, 0.838598, 7.122903], [5.760156, 2.706186, 9.113241], [4.546305, 6.207567, 7.122903], [1.86086, -0.348936, 9.094881], [6.80326, 5.358056, 7.157689], [5.397134, 5.140187, 9.119539], [2.920343, 2.282146, 7.181294], [1.517001, 2.109127, 9.119539], [5.230535, 1.393184, 7.181294], [3.792626, 1.166979, 9.113241]]}, "relaxed_by_dft_angstrom": {"symbols": ["Co", "Co", "Co", "Co", "Co", "Co", "Co", "Co", "Co", "Co", "Co", "Co", "Co", "Co", "Co", "Co", "Co", "Co", "Co", "Co", "Co", "Co", "Co", "Co", "Co", "Co", "Co", "Co", "Co", "Co", "Co", "Co", "Co", "Co", "Co", "Co", "Mg", "Co", "Co", "Co", "Co", "Co", "Co", "Co", "Co", "Co", "Co", "Co", "Co", "Co", "Co", "Co", "Co", "Co", "Co", "Co", "Co", "Co", "Co", "Co", "Co", "Co", "Co", "Co", "Co", "Co", "Co", "Co", "Co", "Co", "Co", "Co", "Co", "Co", "Co", "Co", "Co", "Co", "Co", "Co", "Co", "Co", "Co", "Co"], "cell": [[6.178, 2.140122, 0.0], [1.2356, 6.420366, 0.0], [1.2356, -3.56687, 24.167073]], "positions": [[3.115225, 3.23653, 21.184161], [8.108694, 4.74048, 19.204734], [3.111444, -1.064064, 21.145679], [1.847301, -1.737781, 19.163179], [4.306572, 1.084764, 21.184161], [3.070414, 0.333743, 19.163179], [5.574383, 3.192384, 21.184161], [4.33206, 2.50456, 19.204812], [5.56766, -1.06231, 21.185962], [5.615707, 4.536304, 19.204734], [6.794249, 1.065712, 21.145679], [5.449779, 0.377016, 19.204734], [8.032887, 3.231788, 21.145679], [6.842865, 2.49735, 19.163179], [0.623015, 0.383356, 0.994852], [8.043728, 4.636298, 23.177091], [1.846576, 2.500179, 0.99014], [1.855945, -1.77005, 23.171319], [3.081199, 4.633278, 0.994852], [3.094038, 0.357364, 23.171319], [4.349566, 6.777289, 0.994852], [4.33206, 2.50456, 23.202167], [4.33206, 2.50456, 0.970207], [4.322365, -1.775709, 23.177091], [5.571008, 4.659242, 0.99014], [5.572486, 0.372846, 23.177091], [6.814196, 6.774624, 0.99014], [6.810597, 2.505999, 23.171319], [0.626724, 0.255916, 4.965767], [5.571642, 1.746886, 2.929281], [1.753878, 2.468339, 5.087831], [0.59862, 1.777168, 3.060364], [3.189711, 4.70021, 4.965767], [1.88632, 3.915246, 3.060364], [3.001745, 0.417431, 4.965767], [3.09646, 6.07143, 2.953249], [4.33206, 2.50456, 5.030617], [3.056105, 1.809886, 2.929281], [5.589783, 4.755441, 5.087831], [4.368433, 3.956906, 2.929281], [6.888119, 6.710264, 5.087831], [5.56884, 6.101509, 3.060364], [1.359046, -1.677991, 15.117993], [6.208662, 0.233408, 17.0847], [4.871338, 3.84042, 15.148094], [3.462569, 3.588658, 17.12904], [7.138772, 2.890296, 15.117993], [5.705662, 2.715512, 17.12904], [3.262761, -0.118993, 15.117993], [1.86086, -0.348936, 17.08814], [6.80326, 5.358056, 15.122398], [4.125034, -1.155046, 17.0847], [2.905532, 2.303658, 15.148094], [7.604884, 4.155073, 17.0847], [5.21931, 1.369601, 15.148094], [3.827949, 1.209509, 17.12904], [2.567572, 4.746774, 11.139866], [6.100237, 0.26572, 13.10733], [4.860073, 3.826746, 11.147327], [3.449466, 3.6211, 13.098973], [7.156119, 2.911544, 11.139866], [5.740309, 2.710638, 13.098973], [3.272489, -0.144639, 11.139866], [1.86086, -0.348936, 13.09242], [6.80326, 5.358056, 11.156049], [5.386863, 5.155265, 13.10733], [2.923007, 2.300739, 11.147327], [1.50908, 2.092693, 13.10733], [5.2131, 1.386194, 11.147327], [3.806405, 1.18194, 13.098973], [2.493999, 4.744279, 7.125501], [7.321235, 6.684876, 9.121187], [4.836892, 3.843898, 7.157835], [3.441162, 3.632432, 9.107306], [1.012744, 0.836385, 7.125501], [5.754275, 2.712164, 9.107306], [4.547036, 6.213259, 7.125501], [1.86086, -0.348936, 9.083314], [6.80326, 5.358056, 7.170305], [5.395212, 5.143225, 9.121187], [2.919743, 2.272087, 7.157835], [1.515333, 2.105944, 9.121187], [5.239545, 1.397693, 7.157835], [3.800743, 1.169083, 9.107306]]}}, {"cell": "Σ7(0001) twist boundary with one Mg", "site": "in place of one Co, 0.0 Å from site 4, with like sites only 2.50 Å apart, 12 neighbours at 2.51–2.59 Å and the next at 3.35", "energy_from_the_grain_eV": -0.042, "dft_version": "0.2.0", "k_mesh": [5, 5, 2], "energy_eV": -427839.9832771906, "stress_GPa": [[-2.5602, 0.0722, 0.0771], [0.0722, -2.6007, -0.0414], [0.0771, -0.0414, -4.5035]], "total_site_moment_bohr_magnetons": 157.28, "start_made_by": "relaxation in the learned potential PET-OMat", "start_angstrom": {"symbols": ["Co", "Co", "Co", "Co", "Co", "Co", "Co", "Co", "Co", "Co", "Co", "Co", "Co", "Co", "Co", "Co", "Co", "Co", "Co", "Co", "Co", "Co", "Co", "Co", "Co", "Co", "Co", "Co", "Co", "Co", "Co", "Co", "Co", "Co", "Co", "Co", "Co", "Co", "Co", "Co", "Co", "Co", "Co", "Co", "Mg", "Co", "Co", "Co", "Co", "Co", "Co", "Co", "Co", "Co", "Co", "Co", "Co", "Co", "Co", "Co", "Co", "Co", "Co", "Co", "Co", "Co", "Co", "Co", "Co", "Co", "Co", "Co", "Co", "Co", "Co", "Co", "Co", "Co", "Co", "Co", "Co", "Co", "Co", "Co"], "cell": [[6.178, 2.140122, 0.0], [1.2356, 6.420366, 0.0], [1.2356, -3.56687, 24.167073]], "positions": [[3.11788, 3.225284, 21.196829], [8.113167, 4.71001, 19.206096], [3.11919, -1.074108, 21.176255], [1.852901, -1.741629, 19.213912], [4.312721, 1.067878, 21.200678], [3.086082, 0.32679, 19.184035], [5.582058, 3.177425, 21.209821], [4.333148, 2.488285, 19.250718], [5.579277, -1.075209, 21.191923], [5.614396, 4.518163, 19.248494], [6.797143, 1.053728, 21.180985], [5.464968, 0.366147, 19.226373], [8.043954, 3.222402, 21.172617], [6.860045, 2.479594, 19.207086], [0.625846, 0.356566, 1.014355], [8.046652, 4.630424, 23.215738], [1.86012, 2.493389, 1.00699], [1.863854, -1.785213, 23.223644], [3.100253, 4.629455, 1.01504], [3.099691, 0.348821, 23.22533], [4.340424, 6.77614, 1.014032], [4.335922, 2.492187, 23.235504], [4.336839, 2.494039, 0.994948], [4.333962, -1.78804, 23.216217], [5.573983, 4.638842, 1.006609], [5.572766, 0.35614, 23.21771], [6.811101, 6.770861, 1.007825], [6.815062, 2.493995, 23.225853], [0.559764, 0.262408, 4.994102], [5.550366, 1.761007, 3.028681], [1.822583, 2.502048, 5.034144], [0.633481, 1.765968, 3.058283], [3.209124, 4.616186, 4.994316], [1.871824, 3.933592, 3.059099], [3.052708, 0.460219, 4.990428], [3.099198, 6.060667, 3.030764], [4.334471, 2.497002, 4.994367], [3.091461, 1.809218, 3.028099], [5.595505, 4.665063, 5.036428], [4.362407, 3.91517, 3.028689], [6.815586, 6.742322, 5.037392], [5.554958, 6.063422, 3.058381], [1.299901, -1.650615, 15.100535], [6.19888, 0.249096, 17.086585], [4.86845, 3.845998, 15.162204], [3.403117, 3.584084, 17.219409], [7.182205, 2.86331, 15.103532], [5.718825, 2.683305, 17.227666], [3.262554, -0.058938, 15.118635], [1.87109, -0.356284, 17.085337], [6.834301, 5.406633, 15.098685], [4.143909, -1.075255, 17.188327], [2.844377, 2.292796, 15.138955], [7.548517, 4.161644, 17.063014], [5.218317, 1.328857, 15.138608], [3.803104, 1.251747, 17.122901], [2.562573, 4.760725, 11.093376], [6.09234, 0.281111, 13.060122], [4.855497, 3.839074, 11.108818], [3.412854, 3.628315, 13.012266], [7.156847, 2.922662, 11.098315], [5.757401, 2.699558, 13.012505], [3.276674, -0.124339, 11.098627], [1.876947, -0.349052, 13.064627], [6.808012, 5.368047, 11.113474], [5.391932, 5.195105, 13.020482], [2.915949, 2.306354, 11.106511], [1.486918, 2.096525, 13.084394], [5.20713, 1.396373, 11.10179], [3.80384, 1.21609, 13.081733], [2.459506, 4.78763, 7.117407], [7.303724, 6.697671, 9.079212], [4.835455, 3.80868, 7.078456], [3.443208, 3.650679, 9.055116], [1.055765, 0.863566, 7.114362], [5.75916, 2.715664, 9.054246], [4.543158, 6.176696, 7.117599], [1.861938, -0.336841, 9.076523], [6.804749, 5.366329, 7.116267], [5.400083, 5.139956, 9.083732], [2.958018, 2.304999, 7.072994], [1.523392, 2.128513, 9.079183], [5.205102, 1.427978, 7.074216], [3.790455, 1.181913, 9.04875]]}, "relaxed_by_dft_angstrom": {"symbols": ["Co", "Co", "Co", "Co", "Co", "Co", "Co", "Co", "Co", "Co", "Co", "Co", "Co", "Co", "Co", "Co", "Co", "Co", "Co", "Co", "Co", "Co", "Co", "Co", "Co", "Co", "Co", "Co", "Co", "Co", "Co", "Co", "Co", "Co", "Co", "Co", "Co", "Co", "Co", "Co", "Co", "Co", "Co", "Co", "Mg", "Co", "Co", "Co", "Co", "Co", "Co", "Co", "Co", "Co", "Co", "Co", "Co", "Co", "Co", "Co", "Co", "Co", "Co", "Co", "Co", "Co", "Co", "Co", "Co", "Co", "Co", "Co", "Co", "Co", "Co", "Co", "Co", "Co", "Co", "Co", "Co", "Co", "Co", "Co"], "cell": [[6.178, 2.140122, 0.0], [1.2356, 6.420366, 0.0], [1.2356, -3.56687, 24.167073]], "positions": [[3.108636, 3.22708, 21.203645], [8.093082, 4.722481, 19.218961], [3.105889, -1.068846, 21.17345], [1.832152, -1.742597, 19.210342], [4.301116, 1.072479, 21.205175], [3.071228, 0.340069, 19.179331], [5.57181, 3.185401, 21.212772], [4.323095, 2.498673, 19.245056], [5.568777, -1.07173, 21.193702], [5.596506, 4.527881, 19.247905], [6.787591, 1.060069, 21.185466], [5.452263, 0.375522, 19.242066], [8.035755, 3.224988, 21.179643], [6.848842, 2.489714, 19.206001], [0.622248, 0.35711, 1.016744], [8.040013, 4.631982, 23.213895], [1.856254, 2.493779, 1.010489], [1.858642, -1.782651, 23.219468], [3.096859, 4.629185, 1.017765], [3.0935, 0.349933, 23.222555], [4.336662, 6.776827, 1.016544], [4.330997, 2.492891, 23.232173], [4.332694, 2.494066, 0.99902], [4.326792, -1.786974, 23.21162], [5.570719, 4.638596, 1.010499], [5.567564, 0.358009, 23.21522], [6.807186, 6.770934, 1.0114], [6.809239, 2.494836, 23.223112], [0.559157, 0.260785, 4.992254], [5.54938, 1.761781, 3.025332], [1.821687, 2.503064, 5.031295], [0.631698, 1.766375, 3.054795], [3.210394, 4.617598, 4.996216], [1.870439, 3.933423, 3.056529], [3.051228, 0.462069, 4.98911], [3.098005, 6.060495, 3.028263], [4.334725, 2.496833, 4.99531], [3.091066, 1.808416, 3.023104], [5.594809, 4.664931, 5.039517], [4.360571, 3.916005, 3.025796], [6.815248, 6.740744, 5.038615], [5.554679, 6.062941, 3.055159], [1.302356, -1.667364, 15.109766], [6.210367, 0.245594, 17.116467], [4.87805, 3.832497, 15.106084], [3.451819, 3.600026, 17.202413], [7.197144, 2.853856, 15.106189], [5.728245, 2.684231, 17.21114], [3.276232, -0.063288, 15.110976], [1.888856, -0.358286, 17.094785], [6.843516, 5.40315, 15.106794], [4.154993, -1.087234, 17.159186], [2.84842, 2.285531, 15.134788], [7.566493, 4.160704, 17.076802], [5.235425, 1.321693, 15.14054], [3.819434, 1.248189, 17.123691], [2.563763, 4.758571, 11.092861], [6.099266, 0.278215, 13.077479], [4.857867, 3.83582, 11.085377], [3.419756, 3.625659, 13.022138], [7.160675, 2.921879, 11.096723], [5.764398, 2.696598, 13.016355], [3.276456, -0.127337, 11.098362], [1.881834, -0.354813, 13.081672], [6.810974, 5.365841, 11.109864], [5.39704, 5.195008, 13.023479], [2.920145, 2.303423, 11.105258], [1.487248, 2.094312, 13.097809], [5.209336, 1.391369, 11.099613], [3.811415, 1.220764, 13.097896], [2.457298, 4.788354, 7.117564], [7.304219, 6.696023, 9.081886], [4.833873, 3.808427, 7.080633], [3.441278, 3.646942, 9.057359], [1.056827, 0.864917, 7.10996], [5.761385, 2.713855, 9.055911], [4.542739, 6.175812, 7.114334], [1.862456, -0.340558, 9.073126], [6.805085, 5.366621, 7.11396], [5.400046, 5.141579, 9.08704], [2.957766, 2.303334, 7.067575], [1.522595, 2.126968, 9.078727], [5.204209, 1.428822, 7.072175], [3.792515, 1.182145, 9.048213]]}}], "run_times": ["r²SCAN lattice constants in the DFT code (2 atoms): 114 s on 16 vCPUs (AMD EPYC).", "r²SCAN equation of state in the DFT code (2 atoms): 35 s on 16 vCPUs (AMD EPYC).", "vibrations with the learned potential PET-OMat (96 atoms): 72 s on 16 vCPUs (AMD EPYC).", "search for sites, and vibrations, with the learned potential PET-OMat, 4 runs (80 to 96 atoms): 73 to 189 s each on 16 vCPUs (AMD EPYC, Intel Xeon).", "r²SCAN relaxation, 13 runs (80 to 96 atoms): 153 to 2,820 s each on 60 vCPUs (AMD EPYC).", "search for the boundary's structure with the learned potential PET-OMat, 3 runs (80 to 96 atoms): 78 to 117 s each on 16 vCPUs (Intel Xeon).", "r²SCAN relaxation (84 atoms): 2,105 s on 16 vCPUs (Intel Xeon)."]}